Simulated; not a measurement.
{"material": "Rh in Au at 550 K", "family": "solutes at the grain boundaries of liners, plugs and other chip metals", "design": {"metal": "Au", "solute": "Rh", "kelvin": 550}, "subject": "A solute's segregation to high-angle grain boundaries of a metal", "method": "The DFT code: r²SCAN with PAW at 420 eV and Gaussian smearing of 0.2 eV, extrapolated to none, with spin where the host is Co, and a starting spin on solutes that may keep one. One solute lies in a crystal of 96 to 128 atoms, or at one of three high-angle boundaries in a periodic bicrystal of 80 to 112. The learned potential PET-OMat (or PET-MAD, for Ti, and for O and F in Co, Mo and W) picks up to four sites at each, and DFT relaxes them. The boundaries' widths, the harmonic vibrations and the thermal expansion come from such a potential. White and Coghlan's isotherm combines the sites. Each energy is corrected, from DFT's stress, for the strain that the cell would release if the grain could swell or the boundary widen. The boundary's stiffness is the potential's.", "check_against_measurements": {"summary": "No usable free energy of one solute was found measured in any of these metals, so the checks are on others. On fourteen pairs in Cu, Ni, Al, Pt and Nb, the change between two solutes was 0.28 eV off, against 0.46 for predicting no change, and on ten in Fe it was 0.55 against 0.35, mostly since P and S were 1.1 and 0.7 eV too strong, with nearly every large change in the right direction. The measured values were about 0.6 of ours, so the error grows with the strength. Four pairs in hcp metals were checked, which is too few for a verdict. Ca and Y in Mg (−0.37 and −0.25 eV) were near the −0.32 and −0.27 that we derived from single boundaries' profiles (Mouhib 2024, whose own value from the peak is about −0.16, and Robson 2016). Co and Cr in Zr were too strong by 1.2 and 0.5 eV, against tracer diffusion's −0.07 and 0 (Corvalán Moya 2007), and the cause is unchecked. In an as-grown Ru film, which needn't be at equilibrium, one impurity that segregates in our calculation wasn't enriched at the boundaries (Wang and co-workers). Nothing checks the deepest site or the added volume, and the clean boundaries' energies, which the reports print, failed a check against hot metals, by threefold in W and Mo.", "properties": {"free energy of segregation to the boundaries": {"bar": "unchecked", "least_change_taken_as_resolved": "0.7 eV"}}, "failed": {"a clean boundary's energy": "an error in a change of 0.60 in the logarithm, against a bar of 0.30 and 0.50 for predicting no change"}}, "limits": "Three ordered boundaries stand for a polycrystal's. The sites fill independently, so solutes neither attract nor repel one another, beyond their own images 5 to 10 Å away. Whether the solute would dissolve or precipitate isn't tested. A site is set aside if the boundary rebuilds around it and stays so without the solute. In the small cell one grain can slide about 1 Å towards a solute. Such sites are kept, and their number is rough. A solute with no preference comes out near −0.05 eV, since the sites that are counted can make several monolayers. The boundaries in Ti, hcp Co and Au include twins or other boundaries of low energy, since some that are more general rebuild in the potential. r²SCAN in the DFT code gives hcp Co a fault of −75 mJ/m², against a measured 27 (Korner 1983), and magnetises Pd, which is held nonmagnetic here. The causes are unchecked. A solute with spin starts from one state in each cell, and no lower one is sought. In test cells of non-magnetic metals, of which only Cu's had a grain boundary, other starts lowered none by more than 0.13 eV, except Co in Au (0.7 eV). At the twist boundaries of Ti and hcp Co, the k-mesh lacks some of the cell's symmetry along its long axis, which the DFT code may warn of. The effect wasn't measured.", "values": [{"property": "volume that one dissolved atom adds", "value": -4.059, "unit": "Å³"}, {"property": "free energy of segregation to the boundaries", "value": -0.044, "unit": "eV"}, {"property": "segregation energy at the deepest site that was calculated", "value": 0.045, "unit": "eV"}], "free_energy_of_segregation_eV_by_kelvin": {"400": -0.014, "500": -0.033, "600": -0.054, "700": -0.077, "800": -0.103, "900": -0.132}, "report": "Au is fcc here, with a = 4.124 Å and a bulk modulus of 153 GPa.\nIn the grain, Rh (in place of one Au, 12 neighbours at 2.88 Å and the next at 4.13) changes the volume by -4.06 Å³, or -23% of one Au atom's. The learned potential PET-OMat relaxed that cell, and r²SCAN's forces on it were too small to ask for a further step.\nThe energy to move one Rh from the grain to each site, without vibrations, so that a negative one attracts it. The learned potential PET-OMat picked and first relaxed these sites, and r²SCAN in the DFT code relaxed them further wherever its forces asked for that. A site's number names a place in that clean boundary, and is the same for every solute in this metal. Its count can take in other sites that are nearly alike.\n  Σ9(221) tilt, clean 0.28 J/m² at 0 K:\n    +0.04 eV, counted as 11.8 sites/nm² (in place of one Au, 0.0 Å from site 9, with like sites only 2.92 Å apart, 12 neighbours at 2.81–2.90 Å and the next at 4.08)\n    +0.16 eV, counted as 3.9 sites/nm² (in place of one Au, 0.0 Å from site 10, with like sites only 2.92 Å apart, 12 neighbours at 2.83–2.94 Å and the next at 4.09)\n    +0.20 eV, counted as 7.8 sites/nm² (in place of one Au, 0.1 Å from site 6, with like sites only 2.92 Å apart, 11 neighbours at 2.82–2.90 Å and the next at 4.12)\n  Σ11(113) tilt, clean 0.12 J/m² at 0 K:\n    +0.07 eV, counted as 21.3 sites/nm² (in place of one Au, 0.0 Å from site 4, with like sites only 2.86 Å apart, 12 neighbours at 2.83–2.97 Å and the next at 4.01)\n    +0.20 eV, counted as 14.2 sites/nm² (in place of one Au, 0.0 Å from site 1, with like sites only 2.75 Å apart, 11 neighbours at 2.72–2.95 Å and the next at 4.02)\n    +0.23 eV, counted as 7.1 sites/nm² (in place of one Au, 0.0 Å from site 3, with like sites only 2.92 Å apart, 12 neighbours at 2.89–2.97 Å and the next at 4.18)\n  Σ5(100) twist, clean 0.32 J/m² at 0 K:\n    +0.05 eV, counted as 4.7 sites/nm² (in place of one Au, 0.0 Å from site 3, 12 neighbours at 2.83–3.07 Å and the next at 4.03)\n    +0.05 eV, counted as 18.8 sites/nm² (in place of one Au, 0.0 Å from site 5, 12 neighbours at 2.83–2.90 Å and the next at 4.07)\n    +0.25 eV, counted as 18.8 sites/nm² (in place of one Au, 0.1 Å from site 1, with like sites only 2.70 Å apart, 10 neighbours at 2.66–2.93 Å and the next at 3.84)\n    +0.75 eV, counted as 9.4 sites/nm² (interstitial, 11 neighbours at 2.64–3.02 Å and the next at 3.99)\nTo the three boundaries together, at 550 K and a quarter of a monolayer, the free energy of segregation is -0.04 eV. It would be +0.03 without the vibrations and thermal expansion, which are the learned potential's, on the structures that it relaxed.", "cells": [{"cell": "clean grain", "dft_version": "0.2.0", "k_mesh": [6, 6, 6], "energy_eV": -1421658.4147126144, "stress_GPa": [[-0.0061, 0.0, 0.0], [0.0, -0.0061, 0.0], [0.0, 0.0, -0.0061]], "total_site_moment_bohr_magnetons": 0.0, "start_made_by": "the ideal lattice", "start_angstrom": {"symbols": ["Au", "Au", "Au", "Au", "Au", "Au", "Au", "Au", "Au", "Au", "Au", "Au", "Au", "Au", "Au", "Au", "Au", "Au", "Au", "Au", "Au", "Au", "Au", "Au", "Au", "Au", "Au", "Au", "Au", "Au", "Au", "Au", "Au", "Au", "Au", "Au", "Au", "Au", "Au", "Au", "Au", "Au", "Au", "Au", "Au", "Au", "Au", "Au", "Au", "Au", "Au", "Au", "Au", "Au", "Au", "Au", "Au", "Au", "Au", "Au", "Au", "Au", "Au", "Au", "Au", "Au", "Au", "Au", "Au", "Au", "Au", "Au", "Au", "Au", "Au", "Au", "Au", "Au", "Au", "Au", "Au", "Au", "Au", "Au", "Au", "Au", "Au", "Au", "Au", "Au", "Au", "Au", "Au", "Au", "Au", "Au", "Au", "Au", "Au", "Au", "Au", "Au", "Au", "Au", "Au", "Au", "Au", "Au"], "cell": [[12.3729, 0.0, 0.0], [0.0, 12.3729, 0.0], [0.0, 0.0, 12.3729]], "positions": [[0.0, 0.0, 0.0], [0.0, 2.06215, 2.06215], [2.06215, 0.0, 2.06215], [2.06215, 2.06215, 0.0], [0.0, 0.0, 4.1243], [0.0, 2.06215, 6.18645], [2.06215, 0.0, 6.18645], [2.06215, 2.06215, 4.1243], [0.0, 0.0, 8.2486], [0.0, 2.06215, 10.31075], [2.06215, 0.0, 10.31075], [2.06215, 2.06215, 8.2486], [0.0, 4.1243, 0.0], [0.0, 6.18645, 2.06215], [2.06215, 4.1243, 2.06215], [2.06215, 6.18645, 0.0], [0.0, 4.1243, 4.1243], [0.0, 6.18645, 6.18645], [2.06215, 4.1243, 6.18645], [2.06215, 6.18645, 4.1243], [0.0, 4.1243, 8.2486], [0.0, 6.18645, 10.31075], [2.06215, 4.1243, 10.31075], [2.06215, 6.18645, 8.2486], [0.0, 8.2486, 0.0], [0.0, 10.31075, 2.06215], [2.06215, 8.2486, 2.06215], [2.06215, 10.31075, 0.0], [0.0, 8.2486, 4.1243], [0.0, 10.31075, 6.18645], [2.06215, 8.2486, 6.18645], [2.06215, 10.31075, 4.1243], [0.0, 8.2486, 8.2486], [0.0, 10.31075, 10.31075], [2.06215, 8.2486, 10.31075], [2.06215, 10.31075, 8.2486], [4.1243, 0.0, 0.0], [4.1243, 2.06215, 2.06215], [6.18645, 0.0, 2.06215], [6.18645, 2.06215, 0.0], [4.1243, 0.0, 4.1243], [4.1243, 2.06215, 6.18645], [6.18645, 0.0, 6.18645], [6.18645, 2.06215, 4.1243], [4.1243, 0.0, 8.2486], [4.1243, 2.06215, 10.31075], [6.18645, 0.0, 10.31075], [6.18645, 2.06215, 8.2486], [4.1243, 4.1243, 0.0], [4.1243, 6.18645, 2.06215], [6.18645, 4.1243, 2.06215], [6.18645, 6.18645, 0.0], [4.1243, 4.1243, 4.1243], [4.1243, 6.18645, 6.18645], [6.18645, 4.1243, 6.18645], [6.18645, 6.18645, 4.1243], [4.1243, 4.1243, 8.2486], [4.1243, 6.18645, 10.31075], [6.18645, 4.1243, 10.31075], [6.18645, 6.18645, 8.2486], [4.1243, 8.2486, 0.0], [4.1243, 10.31075, 2.06215], [6.18645, 8.2486, 2.06215], [6.18645, 10.31075, 0.0], [4.1243, 8.2486, 4.1243], [4.1243, 10.31075, 6.18645], [6.18645, 8.2486, 6.18645], [6.18645, 10.31075, 4.1243], [4.1243, 8.2486, 8.2486], [4.1243, 10.31075, 10.31075], [6.18645, 8.2486, 10.31075], [6.18645, 10.31075, 8.2486], [8.2486, 0.0, 0.0], [8.2486, 2.06215, 2.06215], [10.31075, 0.0, 2.06215], [10.31075, 2.06215, 0.0], [8.2486, 0.0, 4.1243], [8.2486, 2.06215, 6.18645], [10.31075, 0.0, 6.18645], [10.31075, 2.06215, 4.1243], [8.2486, 0.0, 8.2486], [8.2486, 2.06215, 10.31075], [10.31075, 0.0, 10.31075], [10.31075, 2.06215, 8.2486], [8.2486, 4.1243, 0.0], [8.2486, 6.18645, 2.06215], [10.31075, 4.1243, 2.06215], [10.31075, 6.18645, 0.0], [8.2486, 4.1243, 4.1243], [8.2486, 6.18645, 6.18645], [10.31075, 4.1243, 6.18645], [10.31075, 6.18645, 4.1243], [8.2486, 4.1243, 8.2486], [8.2486, 6.18645, 10.31075], [10.31075, 4.1243, 10.31075], [10.31075, 6.18645, 8.2486], [8.2486, 8.2486, 0.0], [8.2486, 10.31075, 2.06215], [10.31075, 8.2486, 2.06215], [10.31075, 10.31075, 0.0], [8.2486, 8.2486, 4.1243], [8.2486, 10.31075, 6.18645], [10.31075, 8.2486, 6.18645], [10.31075, 10.31075, 4.1243], [8.2486, 8.2486, 8.2486], [8.2486, 10.31075, 10.31075], [10.31075, 8.2486, 10.31075], [10.31075, 10.31075, 8.2486]]}, "relaxed_by_dft_angstrom": {"symbols": ["Au", "Au", "Au", "Au", "Au", "Au", "Au", "Au", "Au", "Au", "Au", "Au", "Au", "Au", "Au", "Au", "Au", "Au", "Au", "Au", "Au", "Au", "Au", "Au", "Au", "Au", "Au", "Au", "Au", "Au", "Au", "Au", "Au", "Au", "Au", "Au", "Au", "Au", "Au", "Au", "Au", "Au", "Au", "Au", "Au", "Au", "Au", "Au", "Au", "Au", "Au", "Au", "Au", "Au", "Au", "Au", "Au", "Au", "Au", "Au", "Au", "Au", "Au", "Au", "Au", "Au", "Au", "Au", "Au", "Au", "Au", "Au", "Au", "Au", "Au", "Au", "Au", "Au", "Au", "Au", "Au", "Au", "Au", "Au", "Au", "Au", "Au", "Au", "Au", "Au", "Au", "Au", "Au", "Au", "Au", "Au", "Au", "Au", "Au", "Au", "Au", "Au", "Au", "Au", "Au", "Au", "Au", "Au"], "cell": [[12.3729, 0.0, 0.0], [0.0, 12.3729, 0.0], [0.0, 0.0, 12.3729]], "positions": [[0.0, 0.0, 0.0], [0.0, 2.06215, 2.06215], [2.06215, 0.0, 2.06215], [2.06215, 2.06215, 0.0], [0.0, 0.0, 4.1243], [0.0, 2.06215, 6.18645], [2.06215, 0.0, 6.18645], [2.06215, 2.06215, 4.1243], [0.0, 0.0, 8.2486], [0.0, 2.06215, 10.31075], [2.06215, 0.0, 10.31075], [2.06215, 2.06215, 8.2486], [0.0, 4.1243, 0.0], [0.0, 6.18645, 2.06215], [2.06215, 4.1243, 2.06215], [2.06215, 6.18645, 0.0], [0.0, 4.1243, 4.1243], [0.0, 6.18645, 6.18645], [2.06215, 4.1243, 6.18645], [2.06215, 6.18645, 4.1243], [0.0, 4.1243, 8.2486], [0.0, 6.18645, 10.31075], [2.06215, 4.1243, 10.31075], [2.06215, 6.18645, 8.2486], [0.0, 8.2486, 0.0], [0.0, 10.31075, 2.06215], [2.06215, 8.2486, 2.06215], [2.06215, 10.31075, 0.0], [0.0, 8.2486, 4.1243], [0.0, 10.31075, 6.18645], [2.06215, 8.2486, 6.18645], [2.06215, 10.31075, 4.1243], [0.0, 8.2486, 8.2486], [0.0, 10.31075, 10.31075], [2.06215, 8.2486, 10.31075], [2.06215, 10.31075, 8.2486], [4.1243, 0.0, 0.0], [4.1243, 2.06215, 2.06215], [6.18645, 0.0, 2.06215], [6.18645, 2.06215, 0.0], [4.1243, 0.0, 4.1243], [4.1243, 2.06215, 6.18645], [6.18645, 0.0, 6.18645], [6.18645, 2.06215, 4.1243], [4.1243, 0.0, 8.2486], [4.1243, 2.06215, 10.31075], [6.18645, 0.0, 10.31075], [6.18645, 2.06215, 8.2486], [4.1243, 4.1243, 0.0], [4.1243, 6.18645, 2.06215], [6.18645, 4.1243, 2.06215], [6.18645, 6.18645, 0.0], [4.1243, 4.1243, 4.1243], [4.1243, 6.18645, 6.18645], [6.18645, 4.1243, 6.18645], [6.18645, 6.18645, 4.1243], [4.1243, 4.1243, 8.2486], [4.1243, 6.18645, 10.31075], [6.18645, 4.1243, 10.31075], [6.18645, 6.18645, 8.2486], [4.1243, 8.2486, 0.0], [4.1243, 10.31075, 2.06215], [6.18645, 8.2486, 2.06215], [6.18645, 10.31075, 0.0], [4.1243, 8.2486, 4.1243], [4.1243, 10.31075, 6.18645], [6.18645, 8.2486, 6.18645], [6.18645, 10.31075, 4.1243], [4.1243, 8.2486, 8.2486], [4.1243, 10.31075, 10.31075], [6.18645, 8.2486, 10.31075], [6.18645, 10.31075, 8.2486], [8.2486, 0.0, 0.0], [8.2486, 2.06215, 2.06215], [10.31075, 0.0, 2.06215], [10.31075, 2.06215, 0.0], [8.2486, 0.0, 4.1243], [8.2486, 2.06215, 6.18645], [10.31075, 0.0, 6.18645], [10.31075, 2.06215, 4.1243], [8.2486, 0.0, 8.2486], [8.2486, 2.06215, 10.31075], [10.31075, 0.0, 10.31075], [10.31075, 2.06215, 8.2486], [8.2486, 4.1243, 0.0], [8.2486, 6.18645, 2.06215], [10.31075, 4.1243, 2.06215], [10.31075, 6.18645, 0.0], [8.2486, 4.1243, 4.1243], [8.2486, 6.18645, 6.18645], [10.31075, 4.1243, 6.18645], [10.31075, 6.18645, 4.1243], [8.2486, 4.1243, 8.2486], [8.2486, 6.18645, 10.31075], [10.31075, 4.1243, 10.31075], [10.31075, 6.18645, 8.2486], [8.2486, 8.2486, 0.0], [8.2486, 10.31075, 2.06215], [10.31075, 8.2486, 2.06215], [10.31075, 10.31075, 0.0], [8.2486, 8.2486, 4.1243], [8.2486, 10.31075, 6.18645], [10.31075, 8.2486, 6.18645], [10.31075, 10.31075, 4.1243], [8.2486, 8.2486, 8.2486], [8.2486, 10.31075, 10.31075], [10.31075, 8.2486, 10.31075], [10.31075, 10.31075, 8.2486]]}}, {"cell": "grain with one Rh", "site": "in place of one Au, 12 neighbours at 2.88 Å and the next at 4.13", "energy_from_the_grain_eV": 0.0, "k_mesh": [6, 6, 6], "energy_eV": -1414909.8030845616, "stress_GPa": [[0.3213, -0.0, -0.0], [-0.0, 0.3213, -0.0], [-0.0, -0.0, 0.3213]], "total_site_moment_bohr_magnetons": 0.0, "start_made_by": "relaxation in the learned potential PET-OMat", "start_angstrom": {"symbols": ["Rh", "Au", "Au", "Au", "Au", "Au", "Au", "Au", "Au", "Au", "Au", "Au", "Au", "Au", "Au", "Au", "Au", "Au", "Au", "Au", "Au", "Au", "Au", "Au", "Au", "Au", "Au", "Au", "Au", "Au", "Au", "Au", "Au", "Au", "Au", "Au", "Au", "Au", "Au", "Au", "Au", "Au", "Au", "Au", "Au", "Au", "Au", "Au", "Au", "Au", "Au", "Au", "Au", "Au", "Au", "Au", "Au", "Au", "Au", "Au", "Au", "Au", "Au", "Au", "Au", "Au", "Au", "Au", "Au", "Au", "Au", "Au", "Au", "Au", "Au", "Au", "Au", "Au", "Au", "Au", "Au", "Au", "Au", "Au", "Au", "Au", "Au", "Au", "Au", "Au", "Au", "Au", "Au", "Au", "Au", "Au", "Au", "Au", "Au", "Au", "Au", "Au", "Au", "Au", "Au", "Au", "Au", "Au"], "cell": [[12.3729, 0.0, 0.0], [0.0, 12.3729, 0.0], [0.0, 0.0, 12.3729]], "positions": [[0.001141, 0.002503, 0.005775], [0.001141, 2.038185, 2.041457], [2.036823, 0.002503, 2.041457], [2.036823, 2.038185, 0.005775], [0.001141, 0.002503, 4.138182], [0.001141, 2.067741, 6.192225], [2.066379, 0.002503, 6.192225], [2.058425, 2.059787, 4.123461], [0.001141, 0.002503, 8.246269], [0.001141, 2.038185, 10.342994], [2.036823, 0.002503, 10.342994], [2.058425, 2.059787, 8.260989], [0.001141, 4.13491, 0.005775], [0.001141, 6.188953, 2.071013], [2.058425, 4.120189, 2.063059], [2.066379, 6.188953, 0.005775], [0.001141, 4.115002, 4.118274], [0.001141, 6.188953, 6.192225], [2.060961, 4.125678, 6.192225], [2.060961, 6.188953, 4.12895], [0.001141, 4.115002, 8.266176], [0.001141, 6.188953, 10.313437], [2.058425, 4.120189, 10.321391], [2.060961, 6.188953, 8.2555], [0.001141, 8.242997, 0.005775], [0.001141, 10.339722, 2.041457], [2.058425, 8.257717, 2.063059], [2.036823, 10.339722, 0.005775], [0.001141, 8.262904, 4.118274], [0.001141, 10.310165, 6.192225], [2.060961, 8.252228, 6.192225], [2.058425, 10.318119, 4.123461], [0.001141, 8.262904, 8.266176], [0.001141, 10.339722, 10.342994], [2.058425, 8.257717, 10.321391], [2.058425, 10.318119, 8.260989], [4.133548, 0.002503, 0.005775], [4.118828, 2.059787, 2.063059], [6.187591, 0.002503, 2.071013], [6.187591, 2.067741, 0.005775], [4.113641, 0.002503, 4.118274], [4.124316, 2.062323, 6.192225], [6.187591, 0.002503, 6.192225], [6.187591, 2.062323, 4.12895], [4.113641, 0.002503, 8.266176], [4.118828, 2.059787, 10.321391], [6.187591, 0.002503, 10.313437], [6.187591, 2.062323, 8.2555], [4.113641, 4.115002, 0.005775], [4.124316, 6.188953, 2.065595], [6.187591, 4.125678, 2.065595], [6.187591, 6.188953, 0.005775], [4.122399, 4.123761, 4.127033], [4.124214, 6.188953, 6.192225], [6.187591, 4.125575, 6.192225], [6.187591, 6.188953, 4.128847], [4.122399, 4.123761, 8.257417], [4.124316, 6.188953, 10.318855], [6.187591, 4.125678, 10.318855], [6.187591, 6.188953, 8.255603], [4.113641, 8.262904, 0.005775], [4.118828, 10.318119, 2.063059], [6.187591, 8.252228, 2.065595], [6.187591, 10.310165, 0.005775], [4.122399, 8.254146, 4.127033], [4.124316, 10.315584, 6.192225], [6.187591, 8.252331, 6.192225], [6.187591, 10.315584, 4.12895], [4.122399, 8.254146, 8.257417], [4.118828, 10.318119, 10.321391], [6.187591, 8.252228, 10.318855], [6.187591, 10.315584, 8.2555], [8.241635, 0.002503, 0.005775], [8.256355, 2.059787, 2.063059], [10.33836, 0.002503, 2.041457], [10.33836, 2.038185, 0.005775], [8.261542, 0.002503, 4.118274], [8.250866, 2.062323, 6.192225], [10.308804, 0.002503, 6.192225], [10.316758, 2.059787, 4.123461], [8.261542, 0.002503, 8.266176], [8.256355, 2.059787, 10.321391], [10.33836, 0.002503, 10.342994], [10.316758, 2.059787, 8.260989], [8.261542, 4.115002, 0.005775], [8.250866, 6.188953, 2.065595], [10.316758, 4.120189, 2.063059], [10.308804, 6.188953, 0.005775], [8.252784, 4.123761, 4.127033], [8.250969, 6.188953, 6.192225], [10.314222, 4.125678, 6.192225], [10.314222, 6.188953, 4.12895], [8.252784, 4.123761, 8.257417], [8.250866, 6.188953, 10.318855], [10.316758, 4.120189, 10.321391], [10.314222, 6.188953, 8.2555], [8.261542, 8.262904, 0.005775], [8.256355, 10.318119, 2.063059], [10.316758, 8.257717, 2.063059], [10.33836, 10.339722, 0.005775], [8.252784, 8.254146, 4.127033], [8.250866, 10.315584, 6.192225], [10.314222, 8.252228, 6.192225], [10.316758, 10.318119, 4.123461], [8.252784, 8.254146, 8.257417], [8.256355, 10.318119, 10.321391], [10.316758, 8.257717, 10.321391], [10.316758, 10.318119, 8.260989]]}, "relaxed_by_dft_angstrom": {"symbols": ["Rh", "Au", "Au", "Au", "Au", "Au", "Au", "Au", "Au", "Au", "Au", "Au", "Au", "Au", "Au", "Au", "Au", "Au", "Au", "Au", "Au", "Au", "Au", "Au", "Au", "Au", "Au", "Au", "Au", "Au", "Au", "Au", "Au", "Au", "Au", "Au", "Au", "Au", "Au", "Au", "Au", "Au", "Au", "Au", "Au", "Au", "Au", "Au", "Au", "Au", "Au", "Au", "Au", "Au", "Au", "Au", "Au", "Au", "Au", "Au", "Au", "Au", "Au", "Au", "Au", "Au", "Au", "Au", "Au", "Au", "Au", "Au", "Au", "Au", "Au", "Au", "Au", "Au", "Au", "Au", "Au", "Au", "Au", "Au", "Au", "Au", "Au", "Au", "Au", "Au", "Au", "Au", "Au", "Au", "Au", "Au", "Au", "Au", "Au", "Au", "Au", "Au", "Au", "Au", "Au", "Au", "Au", "Au"], "cell": [[12.3729, 0.0, 0.0], [0.0, 12.3729, 0.0], [0.0, 0.0, 12.3729]], "positions": [[0.001141, 0.002503, 0.005775], [0.001141, 2.038185, 2.041457], [2.036823, 0.002503, 2.041457], [2.036823, 2.038185, 0.005775], [0.001141, 0.002503, 4.138182], [0.001141, 2.067741, 6.192225], [2.066379, 0.002503, 6.192225], [2.058425, 2.059787, 4.123461], [0.001141, 0.002503, 8.246269], [0.001141, 2.038185, 10.342994], [2.036823, 0.002503, 10.342994], [2.058425, 2.059787, 8.260989], [0.001141, 4.13491, 0.005775], [0.001141, 6.188953, 2.071013], [2.058425, 4.120189, 2.063059], [2.066379, 6.188953, 0.005775], [0.001141, 4.115002, 4.118274], [0.001141, 6.188953, 6.192225], [2.060961, 4.125678, 6.192225], [2.060961, 6.188953, 4.12895], [0.001141, 4.115002, 8.266176], [0.001141, 6.188953, 10.313437], [2.058425, 4.120189, 10.321391], [2.060961, 6.188953, 8.2555], [0.001141, 8.242997, 0.005775], [0.001141, 10.339722, 2.041457], [2.058425, 8.257717, 2.063059], [2.036823, 10.339722, 0.005775], [0.001141, 8.262904, 4.118274], [0.001141, 10.310165, 6.192225], [2.060961, 8.252228, 6.192225], [2.058425, 10.318119, 4.123461], [0.001141, 8.262904, 8.266176], [0.001141, 10.339722, 10.342994], [2.058425, 8.257717, 10.321391], [2.058425, 10.318119, 8.260989], [4.133548, 0.002503, 0.005775], [4.118827, 2.059787, 2.063059], [6.187591, 0.002503, 2.071013], [6.187591, 2.067741, 0.005775], [4.11364, 0.002503, 4.118274], [4.124316, 2.062323, 6.192225], [6.187591, 0.002503, 6.192225], [6.187591, 2.062323, 4.12895], [4.11364, 0.002503, 8.266176], [4.118827, 2.059787, 10.321391], [6.187591, 0.002503, 10.313437], [6.187591, 2.062323, 8.2555], [4.11364, 4.115002, 0.005775], [4.124316, 6.188953, 2.065595], [6.187591, 4.125678, 2.065595], [6.187591, 6.188953, 0.005775], [4.122399, 4.123761, 4.127033], [4.124213, 6.188953, 6.192225], [6.187591, 4.125575, 6.192225], [6.187591, 6.188953, 4.128847], [4.122399, 4.123761, 8.257417], [4.124316, 6.188953, 10.318855], [6.187591, 4.125678, 10.318855], [6.187591, 6.188953, 8.255603], [4.11364, 8.262904, 0.005775], [4.118827, 10.318119, 2.063059], [6.187591, 8.252228, 2.065595], [6.187591, 10.310165, 0.005775], [4.122399, 8.254145, 4.127033], [4.124316, 10.315583, 6.192225], [6.187591, 8.252331, 6.192225], [6.187591, 10.315583, 4.12895], [4.122399, 8.254145, 8.257417], [4.118827, 10.318119, 10.321391], [6.187591, 8.252228, 10.318855], [6.187591, 10.315583, 8.2555], [8.241635, 0.002503, 0.005775], [8.256355, 2.059787, 2.063059], [10.33836, 0.002503, 2.041457], [10.33836, 2.038185, 0.005775], [8.261542, 0.002503, 4.118274], [8.250866, 2.062323, 6.192225], [10.308803, 0.002503, 6.192225], [10.316757, 2.059787, 4.123461], [8.261542, 0.002503, 8.266176], [8.256355, 2.059787, 10.321391], [10.33836, 0.002503, 10.342994], [10.316757, 2.059787, 8.260989], [8.261542, 4.115002, 0.005775], [8.250866, 6.188953, 2.065595], [10.316757, 4.120189, 2.063059], [10.308803, 6.188953, 0.005775], [8.252784, 4.123761, 4.127033], [8.250969, 6.188953, 6.192225], [10.314222, 4.125678, 6.192225], [10.314222, 6.188953, 4.12895], [8.252784, 4.123761, 8.257417], [8.250866, 6.188953, 10.318855], [10.316757, 4.120189, 10.321391], [10.314222, 6.188953, 8.2555], [8.261542, 8.262904, 0.005775], [8.256355, 10.318119, 2.063059], [10.316757, 8.257717, 2.063059], [10.33836, 10.339722, 0.005775], [8.252784, 8.254145, 4.127033], [8.250866, 10.315583, 6.192225], [10.314222, 8.252228, 6.192225], [10.316757, 10.318119, 4.123461], [8.252784, 8.254145, 8.257417], [8.256355, 10.318119, 10.321391], [10.316757, 8.257717, 10.321391], [10.316757, 10.318119, 8.260989]]}}, {"cell": "clean Σ9(221) tilt boundary", "k_mesh": [4, 4, 2], "energy_eV": -1263693.6479817806, "stress_GPa": [[1.8215, -0.0, -0.0], [-0.0, 0.8446, -0.0224], [-0.0, -0.0224, 0.1522]], "total_site_moment_bohr_magnetons": 0.0, "start_made_by": "relaxation in the learned potential PET-OMat", "start_angstrom": {"symbols": ["Au", "Au", "Au", "Au", "Au", "Au", "Au", "Au", "Au", "Au", "Au", "Au", "Au", "Au", "Au", "Au", "Au", "Au", "Au", "Au", "Au", "Au", "Au", "Au", "Au", "Au", "Au", "Au", "Au", "Au", "Au", "Au", "Au", "Au", "Au", "Au", "Au", "Au", "Au", "Au", "Au", "Au", "Au", "Au", "Au", "Au", "Au", "Au", "Au", "Au", "Au", "Au", "Au", "Au", "Au", "Au", "Au", "Au", "Au", "Au", "Au", "Au", "Au", "Au", "Au", "Au", "Au", "Au", "Au", "Au", "Au", "Au", "Au", "Au", "Au", "Au", "Au", "Au", "Au", "Au", "Au", "Au", "Au", "Au", "Au", "Au", "Au", "Au", "Au", "Au", "Au", "Au", "Au", "Au", "Au", "Au"], "cell": [[8.748961, -0.0, -0.0], [-0.0, 8.748961, -0.0], [-0.0, 0.874896, 22.723757]], "positions": [[0.733412, 8.960013, 17.651786], [2.191572, 2.654693, 18.190773], [0.733412, 5.008933, 18.8799], [2.191572, 7.443583, 19.701152], [0.733412, 1.157521, 20.371398], [2.191572, 3.588873, 20.951993], [0.733412, 5.997183, 21.730097], [2.191572, 8.419217, 22.417087], [0.733412, 1.274692, 0.333305], [2.191572, 3.696726, 1.020296], [0.733412, 6.105035, 1.798399], [2.191572, 8.536388, 2.378995], [0.733412, 2.250326, 3.049241], [2.191572, 4.684976, 3.870492], [0.733412, 7.039216, 4.559619], [2.191572, 0.733896, 5.098607], [2.191572, 6.579051, 16.989356], [0.733412, 2.227644, 15.759791], [2.191572, 4.598527, 15.063931], [0.733412, 7.06246, 14.569688], [2.191572, 0.665099, 13.858661], [0.733412, 3.07793, 13.030464], [2.191572, 5.591557, 12.386317], [0.733412, 8.031318, 11.790418], [2.191572, 1.662591, 10.959975], [0.733412, 4.102352, 10.364076], [2.191572, 6.615979, 9.719929], [0.733412, 9.02881, 8.891731], [2.191572, 2.631449, 8.180705], [0.733412, 5.095382, 7.686462], [2.191572, 7.466265, 6.990602], [0.733412, 3.114858, 5.761037], [3.649732, 8.960013, 17.651786], [5.107893, 2.654693, 18.190773], [3.649732, 5.008933, 18.8799], [5.107893, 7.443583, 19.701152], [3.649732, 1.157521, 20.371398], [5.107893, 3.588873, 20.951993], [3.649732, 5.997183, 21.730097], [5.107893, 8.419217, 22.417087], [3.649732, 1.274692, 0.333305], [5.107893, 3.696726, 1.020296], [3.649732, 6.105035, 1.798399], [5.107893, 8.536388, 2.378995], [3.649732, 2.250326, 3.049241], [5.107893, 4.684976, 3.870492], [3.649732, 7.039216, 4.559619], [5.107893, 0.733896, 5.098607], [5.107893, 6.579051, 16.989356], [3.649732, 2.227644, 15.759791], [5.107893, 4.598527, 15.063931], [3.649732, 7.06246, 14.569688], [5.107893, 0.665099, 13.858661], [3.649732, 3.07793, 13.030464], [5.107893, 5.591557, 12.386317], [3.649732, 8.031318, 11.790418], [5.107893, 1.662591, 10.959975], [3.649732, 4.102352, 10.364076], [5.107893, 6.615979, 9.719929], [3.649732, 9.02881, 8.891731], [5.107893, 2.631449, 8.180705], [3.649732, 5.095382, 7.686462], [5.107893, 7.466265, 6.990602], [3.649732, 3.114858, 5.761037], [6.566053, 8.960013, 17.651786], [8.024213, 2.654693, 18.190773], [6.566053, 5.008933, 18.8799], [8.024213, 7.443583, 19.701152], [6.566053, 1.157521, 20.371398], [8.024213, 3.588873, 20.951993], [6.566053, 5.997183, 21.730097], [8.024213, 8.419217, 22.417087], [6.566053, 1.274692, 0.333305], [8.024213, 3.696726, 1.020296], [6.566053, 6.105035, 1.798399], [8.024213, 8.536388, 2.378995], [6.566053, 2.250326, 3.049241], [8.024213, 4.684976, 3.870492], [6.566053, 7.039216, 4.559619], [8.024213, 0.733896, 5.098607], [8.024213, 6.579051, 16.989356], [6.566053, 2.227644, 15.759791], [8.024213, 4.598527, 15.063931], [6.566053, 7.06246, 14.569688], [8.024213, 0.665099, 13.858661], [6.566053, 3.07793, 13.030464], [8.024213, 5.591557, 12.386317], [6.566053, 8.031318, 11.790418], [8.024213, 1.662591, 10.959975], [6.566053, 4.102352, 10.364076], [8.024213, 6.615979, 9.719929], [6.566053, 9.02881, 8.891731], [8.024213, 2.631449, 8.180705], [6.566053, 5.095382, 7.686462], [8.024213, 7.466265, 6.990602], [6.566053, 3.114858, 5.761037]]}, "relaxed_by_dft_angstrom": {"symbols": ["Au", "Au", "Au", "Au", "Au", "Au", "Au", "Au", "Au", "Au", "Au", "Au", "Au", "Au", "Au", "Au", "Au", "Au", "Au", "Au", "Au", "Au", "Au", "Au", "Au", "Au", "Au", "Au", "Au", "Au", "Au", "Au", "Au", "Au", "Au", "Au", "Au", "Au", "Au", "Au", "Au", "Au", "Au", "Au", "Au", "Au", "Au", "Au", "Au", "Au", "Au", "Au", "Au", "Au", "Au", "Au", "Au", "Au", "Au", "Au", "Au", "Au", "Au", "Au", "Au", "Au", "Au", "Au", "Au", "Au", "Au", "Au", "Au", "Au", "Au", "Au", "Au", "Au", "Au", "Au", "Au", "Au", "Au", "Au", "Au", "Au", "Au", "Au", "Au", "Au", "Au", "Au", "Au", "Au", "Au", "Au"], "cell": [[8.748961, 0.0, 0.0], [0.0, 8.748961, 0.0], [0.0, 0.874896, 22.723757]], "positions": [[0.733412, 8.955521, 17.629233], [2.191572, 2.656861, 18.177018], [0.733412, 5.007063, 18.882518], [2.191572, 7.455437, 19.694462], [0.733412, 1.166417, 20.348328], [2.191572, 3.591299, 20.96301], [0.733412, 6.002419, 21.722182], [2.191572, 8.431066, 22.413244], [0.733412, 1.262843, 0.337149], [2.191572, 3.69149, 1.02821], [0.733412, 6.10261, 1.787383], [2.191572, 8.527492, 2.402065], [0.733412, 2.238472, 3.055931], [2.191572, 4.686846, 3.867875], [0.733412, 7.037048, 4.573375], [2.191572, 0.738388, 5.12116], [2.191572, 6.568374, 16.993431], [0.733412, 2.22723, 15.748321], [2.191572, 4.59751, 15.075037], [0.733412, 7.068918, 14.577137], [2.191572, 0.666951, 13.856788], [0.733412, 3.088457, 13.025806], [2.191572, 5.590352, 12.39871], [0.733412, 8.030089, 11.785881], [2.191572, 1.66382, 10.964511], [0.733412, 4.103557, 10.351683], [2.191572, 6.605452, 9.724587], [0.733412, 9.026958, 8.893605], [2.191572, 2.624991, 8.173255], [0.733412, 5.096399, 7.675355], [2.191572, 7.466679, 7.002071], [0.733412, 3.125535, 5.756962], [3.649732, 8.955521, 17.629233], [5.107893, 2.656861, 18.177018], [3.649732, 5.007063, 18.882518], [5.107893, 7.455437, 19.694462], [3.649732, 1.166417, 20.348328], [5.107893, 3.591299, 20.96301], [3.649732, 6.002419, 21.722182], [5.107893, 8.431066, 22.413244], [3.649732, 1.262843, 0.337149], [5.107893, 3.69149, 1.02821], [3.649732, 6.10261, 1.787383], [5.107893, 8.527492, 2.402065], [3.649732, 2.238472, 3.055931], [5.107893, 4.686846, 3.867875], [3.649732, 7.037048, 4.573375], [5.107893, 0.738388, 5.12116], [5.107893, 6.568374, 16.993431], [3.649732, 2.22723, 15.748321], [5.107893, 4.59751, 15.075037], [3.649732, 7.068918, 14.577137], [5.107893, 0.666951, 13.856788], [3.649732, 3.088457, 13.025806], [5.107893, 5.590352, 12.39871], [3.649732, 8.030089, 11.785881], [5.107893, 1.66382, 10.964511], [3.649732, 4.103557, 10.351683], [5.107893, 6.605452, 9.724587], [3.649732, 9.026958, 8.893605], [5.107893, 2.624991, 8.173255], [3.649732, 5.096399, 7.675355], [5.107893, 7.466679, 7.002071], [3.649732, 3.125535, 5.756962], [6.566053, 8.955521, 17.629233], [8.024213, 2.656861, 18.177018], [6.566053, 5.007063, 18.882518], [8.024213, 7.455437, 19.694462], [6.566053, 1.166417, 20.348328], [8.024213, 3.591299, 20.96301], [6.566053, 6.002419, 21.722182], [8.024213, 8.431066, 22.413244], [6.566053, 1.262843, 0.337149], [8.024213, 3.69149, 1.02821], [6.566053, 6.10261, 1.787383], [8.024213, 8.527492, 2.402065], [6.566053, 2.238472, 3.055931], [8.024213, 4.686846, 3.867875], [6.566053, 7.037048, 4.573375], [8.024213, 0.738388, 5.12116], [8.024213, 6.568374, 16.993431], [6.566053, 2.22723, 15.748321], [8.024213, 4.59751, 15.075037], [6.566053, 7.068918, 14.577137], [8.024213, 0.666951, 13.856788], [6.566053, 3.088457, 13.025806], [8.024213, 5.590352, 12.39871], [6.566053, 8.030089, 11.785881], [8.024213, 1.66382, 10.964511], [6.566053, 4.103557, 10.351683], [8.024213, 6.605452, 9.724587], [6.566053, 9.026958, 8.893605], [8.024213, 2.624991, 8.173255], [6.566053, 5.096399, 7.675355], [8.024213, 7.466679, 7.002071], [6.566053, 3.125535, 5.756962]]}}, {"cell": "Σ9(221) tilt boundary with one Rh", "site": "in place of one Au, 0.0 Å from site 9, with like sites only 2.92 Å apart, 12 neighbours at 2.81–2.90 Å and the next at 4.08", "energy_from_the_grain_eV": 0.045, "k_mesh": [4, 4, 2], "energy_eV": -1256944.9903223526, "stress_GPa": [[2.0134, -0.0, -0.0], [-0.0, 1.2241, -0.0277], [-0.0, -0.0277, 0.523]], "total_site_moment_bohr_magnetons": 0.0, "start_made_by": "relaxation in the learned potential PET-OMat", "start_angstrom": {"symbols": ["Au", "Au", "Au", "Au", "Au", "Au", "Au", "Au", "Au", "Au", "Au", "Au", "Au", "Au", "Au", "Au", "Au", "Au", "Au", "Au", "Au", "Au", "Au", "Au", "Au", "Au", "Au", "Au", "Au", "Au", "Au", "Au", "Au", "Au", "Au", "Au", "Au", "Au", "Au", "Au", "Au", "Au", "Au", "Au", "Au", "Au", "Au", "Au", "Au", "Au", "Au", "Au", "Au", "Au", "Au", "Au", "Au", "Au", "Au", "Au", "Au", "Au", "Au", "Au", "Au", "Au", "Au", "Rh", "Au", "Au", "Au", "Au", "Au", "Au", "Au", "Au", "Au", "Au", "Au", "Au", "Au", "Au", "Au", "Au", "Au", "Au", "Au", "Au", "Au", "Au", "Au", "Au", "Au", "Au", "Au", "Au"], "cell": [[8.748961, 0.0, 0.0], [0.0, 8.748961, 0.0], [0.0, 0.874896, 22.723757]], "positions": [[0.70575, 8.959345, 17.685735], [2.180818, 2.689833, 18.182589], [0.721217, 5.064826, 18.921864], [2.170838, 7.471337, 19.695646], [0.713867, 1.137078, 20.357608], [2.182688, 3.579197, 20.956214], [0.719627, 6.024691, 21.695765], [2.199246, 8.432747, 22.422796], [0.735039, 1.260161, 0.336927], [2.187372, 3.700276, 1.004715], [0.735804, 6.104148, 1.775605], [2.190454, 8.537629, 2.409099], [0.735331, 2.247087, 3.051536], [2.194562, 4.696169, 3.858547], [0.733768, 7.044661, 4.568447], [2.19181, 0.749434, 5.127348], [2.198713, 6.583858, 16.991795], [0.736869, 2.208005, 15.765714], [2.190809, 4.591665, 15.089351], [0.72856, 7.059043, 14.588949], [2.189709, 0.660698, 13.867572], [0.73251, 3.084458, 13.04166], [2.192737, 5.585694, 12.407735], [0.733589, 8.027045, 11.792298], [2.191622, 1.661859, 10.969583], [0.734139, 4.101523, 10.362819], [2.193029, 6.606606, 9.731334], [0.734027, 9.026615, 8.893773], [2.191839, 2.623044, 8.170823], [0.73427, 5.097332, 7.686582], [2.193406, 7.464214, 7.000286], [0.733509, 3.14161, 5.752305], [3.650677, 8.97283, 17.651733], [5.120535, 2.689833, 18.182589], [3.650677, 5.031323, 18.897574], [5.130515, 7.471337, 19.695646], [3.650677, 1.163536, 20.354211], [5.118665, 3.579197, 20.956214], [3.650677, 6.003068, 21.703167], [5.102107, 8.432747, 22.422796], [3.650677, 1.267872, 0.336092], [5.113981, 3.700276, 1.004715], [3.650677, 6.106278, 1.778216], [5.110899, 8.537629, 2.409099], [3.650677, 2.252258, 3.047262], [5.106791, 4.696169, 3.858547], [3.650677, 7.050259, 4.56642], [5.109543, 0.749434, 5.127348], [5.10264, 6.583858, 16.991795], [3.650677, 2.221237, 15.76324], [5.110544, 4.591665, 15.089351], [3.650677, 7.061501, 14.57944], [5.111644, 0.660698, 13.867572], [3.650677, 3.082065, 13.038542], [5.108616, 5.585694, 12.407735], [3.650677, 8.029875, 11.794654], [5.109732, 1.661859, 10.969583], [3.650677, 4.098379, 10.360657], [5.108324, 6.606606, 9.731334], [3.650677, 9.026796, 8.895042], [5.109514, 2.623044, 8.170823], [3.650677, 5.096149, 7.686722], [5.107947, 7.464214, 7.000286], [3.650677, 3.13747, 5.753731], [6.595603, 8.959345, 17.685735], [8.025157, 2.713309, 18.177443], [6.580137, 5.064826, 18.921864], [8.025157, 7.461648, 19.716586], [6.587486, 1.137078, 20.357608], [8.025157, 3.581707, 20.967898], [6.581726, 6.024691, 21.695765], [8.025157, 8.421888, 22.407331], [6.566314, 1.260161, 0.336927], [8.025157, 3.694435, 1.014274], [6.565549, 6.104148, 1.775605], [8.025157, 8.529477, 2.401826], [6.566022, 2.247087, 3.051536], [8.025157, 4.693789, 3.854175], [6.567585, 7.044661, 4.568447], [8.025157, 0.748012, 5.123964], [8.025157, 6.590251, 17.02855], [6.564484, 2.208005, 15.765714], [8.025157, 4.596033, 15.109857], [6.572793, 7.059043, 14.588949], [8.025157, 0.662521, 13.865194], [6.568843, 3.084458, 13.04166], [8.025157, 5.583943, 12.414287], [6.567764, 8.027045, 11.792298], [8.025157, 1.662992, 10.969108], [6.567214, 4.101523, 10.362819], [8.025157, 6.606146, 9.732217], [6.567326, 9.026615, 8.893773], [8.025157, 2.625145, 8.172105], [6.567083, 5.097332, 7.686582], [8.025157, 7.465724, 7.00006], [6.567844, 3.14161, 5.752305]]}, "relaxed_by_dft_angstrom": {"symbols": ["Au", "Au", "Au", "Au", "Au", "Au", "Au", "Au", "Au", "Au", "Au", "Au", "Au", "Au", "Au", "Au", "Au", "Au", "Au", "Au", "Au", "Au", "Au", "Au", "Au", "Au", "Au", "Au", "Au", "Au", "Au", "Au", "Au", "Au", "Au", "Au", "Au", "Au", "Au", "Au", "Au", "Au", "Au", "Au", "Au", "Au", "Au", "Au", "Au", "Au", "Au", "Au", "Au", "Au", "Au", "Au", "Au", "Au", "Au", "Au", "Au", "Au", "Au", "Au", "Au", "Au", "Au", "Rh", "Au", "Au", "Au", "Au", "Au", "Au", "Au", "Au", "Au", "Au", "Au", "Au", "Au", "Au", "Au", "Au", "Au", "Au", "Au", "Au", "Au", "Au", "Au", "Au", "Au", "Au", "Au", "Au"], "cell": [[8.748961, 0.0, 0.0], [0.0, 8.748961, 0.0], [0.0, 0.874896, 22.723757]], "positions": [[0.702694, 8.965883, 17.694478], [2.178477, 2.686584, 18.192253], [0.721515, 5.067946, 18.920095], [2.168624, 7.466794, 19.701161], [0.712634, 1.130779, 20.36376], [2.183025, 3.584406, 20.952259], [0.715114, 6.027263, 21.694961], [2.202325, 8.433031, 22.428257], [0.735319, 1.265945, 0.332449], [2.185208, 3.707676, 1.000001], [0.735342, 6.108377, 1.777769], [2.192448, 8.538709, 2.401585], [0.733822, 2.250856, 3.043598], [2.192396, 4.691098, 3.859224], [0.73377, 7.041817, 4.566511], [2.19346, 0.743437, 5.11673], [2.199182, 6.594154, 16.994108], [0.740381, 2.208466, 15.767282], [2.191237, 4.593692, 15.09524], [0.728926, 7.060652, 14.590304], [2.190885, 0.660838, 13.868557], [0.731919, 3.085705, 13.044055], [2.191938, 5.584071, 12.407398], [0.732958, 8.026411, 11.794457], [2.192766, 1.661006, 10.972611], [0.734185, 4.100483, 10.362722], [2.192869, 6.605312, 9.729675], [0.735095, 9.023793, 8.897031], [2.191097, 2.620286, 8.17349], [0.733413, 5.093652, 7.682085], [2.192743, 7.461766, 6.997713], [0.733744, 3.130871, 5.750152], [3.650677, 8.977324, 17.663943], [5.122877, 2.686584, 18.192253], [3.650677, 5.028093, 18.891762], [5.132729, 7.466794, 19.701161], [3.650677, 1.161495, 20.364122], [5.118329, 3.584406, 20.952259], [3.650677, 6.007386, 21.705488], [5.099028, 8.433031, 22.428257], [3.650677, 1.282496, 0.335691], [5.116145, 3.707676, 1.000001], [3.650677, 6.103511, 1.786053], [5.108905, 8.538709, 2.401585], [3.650677, 2.257303, 3.045261], [5.108957, 4.691098, 3.859224], [3.650677, 7.041527, 4.566925], [5.107894, 0.743437, 5.11673], [5.102171, 6.594154, 16.994108], [3.650677, 2.221374, 15.770075], [5.110116, 4.593692, 15.09524], [3.650677, 7.058675, 14.578756], [5.110469, 0.660838, 13.868557], [3.650677, 3.082216, 13.043839], [5.109416, 5.584071, 12.407398], [3.650677, 8.027349, 11.797471], [5.108587, 1.661006, 10.972611], [3.650677, 4.098241, 10.362569], [5.108484, 6.605312, 9.729675], [3.650677, 9.022493, 8.897224], [5.110256, 2.620286, 8.17349], [3.650677, 5.090948, 7.68478], [5.108611, 7.461766, 6.997713], [3.650677, 3.126866, 5.753551], [6.598659, 8.965883, 17.694478], [8.025157, 2.733108, 18.16609], [6.579838, 5.067946, 18.920095], [8.025157, 7.455075, 19.707907], [6.588719, 1.130779, 20.36376], [8.025157, 3.569738, 20.958974], [6.58624, 6.027263, 21.694961], [8.025157, 8.420358, 22.399973], [6.566035, 1.265945, 0.332449], [8.025157, 3.703908, 1.006756], [6.566011, 6.108377, 1.777769], [8.025157, 8.532902, 2.39076], [6.567531, 2.250856, 3.043598], [8.025157, 4.693399, 3.856121], [6.567583, 7.041817, 4.566511], [8.025157, 0.743494, 5.115389], [8.025157, 6.596517, 17.030621], [6.560972, 2.208466, 15.767282], [8.025157, 4.597512, 15.114274], [6.572427, 7.060652, 14.590304], [8.025157, 0.665615, 13.866], [6.569434, 3.085705, 13.044055], [8.025157, 5.583548, 12.413722], [6.568395, 8.026411, 11.794457], [8.025157, 1.661387, 10.969069], [6.567168, 4.100483, 10.362722], [8.025157, 6.603809, 9.729869], [6.566258, 9.023793, 8.897031], [8.025157, 2.622587, 8.172118], [6.567941, 5.093652, 7.682085], [8.025157, 7.467918, 6.998525], [6.567609, 3.130871, 5.750152]]}}, {"cell": "Σ9(221) tilt boundary with one Rh", "site": "in place of one Au, 0.0 Å from site 10, with like sites only 2.92 Å apart, 12 neighbours at 2.83–2.94 Å and the next at 4.09", "energy_from_the_grain_eV": 0.157, "k_mesh": [4, 4, 2], "energy_eV": -1256944.8767713234, "stress_GPa": [[2.0254, -0.0, -0.0], [-0.0, 1.2027, -0.0767], [-0.0, -0.0767, 0.5558]], "total_site_moment_bohr_magnetons": 0.0, "start_made_by": "relaxation in the learned potential PET-OMat", "start_angstrom": {"symbols": ["Au", "Au", "Au", "Au", "Au", "Au", "Au", "Au", "Au", "Au", "Au", "Au", "Au", "Au", "Au", "Au", "Au", "Au", "Au", "Au", "Au", "Au", "Au", "Au", "Au", "Au", "Au", "Au", "Au", "Au", "Au", "Au", "Au", "Au", "Au", "Au", "Au", "Au", "Au", "Au", "Au", "Au", "Au", "Au", "Au", "Au", "Au", "Au", "Au", "Au", "Au", "Au", "Au", "Au", "Au", "Au", "Au", "Au", "Au", "Au", "Au", "Au", "Au", "Au", "Au", "Au", "Au", "Au", "Au", "Au", "Au", "Au", "Au", "Au", "Au", "Au", "Au", "Au", "Au", "Au", "Au", "Au", "Au", "Au", "Au", "Au", "Rh", "Au", "Au", "Au", "Au", "Au", "Au", "Au", "Au", "Au"], "cell": [[8.748961, 0.0, 0.0], [0.0, 8.748961, 0.0], [0.0, 0.874896, 22.723757]], "positions": [[0.731863, 8.97602, 17.644225], [2.191876, 2.683447, 18.16264], [0.734734, 5.033573, 18.861711], [2.192577, 7.467618, 19.698371], [0.733572, 1.186021, 20.352296], [2.192026, 3.612632, 20.949677], [0.733936, 6.013818, 21.72426], [2.192639, 8.439531, 22.419815], [0.734002, 1.2755, 0.336754], [2.191874, 3.698521, 1.030697], [0.734986, 6.103808, 1.798805], [2.193422, 8.533166, 2.403526], [0.734355, 2.242392, 3.064064], [2.193311, 4.681411, 3.889351], [0.732529, 7.032463, 4.585138], [2.192522, 0.733729, 5.121253], [2.185882, 6.611597, 16.9732], [0.734184, 2.214211, 15.734672], [2.208017, 4.591034, 15.105871], [0.722196, 7.020714, 14.521303], [2.17861, 0.670165, 13.831016], [0.717098, 3.127772, 13.033191], [2.169965, 5.580728, 12.4103], [0.717082, 7.988371, 11.783556], [2.182509, 1.653636, 10.99425], [0.710798, 4.120014, 10.381277], [2.199681, 6.599237, 9.728431], [0.735039, 9.017659, 8.913682], [2.18573, 2.6428, 8.222475], [0.734549, 5.096361, 7.680394], [2.191603, 7.473596, 7.013711], [0.735653, 3.111484, 5.778412], [3.650676, 8.977467, 17.648462], [5.109477, 2.683447, 18.16264], [3.650676, 5.034619, 18.862711], [5.108776, 7.467618, 19.698371], [3.650676, 1.184809, 20.355001], [5.109327, 3.612632, 20.949677], [3.650676, 6.01323, 21.726295], [5.108714, 8.439531, 22.419815], [3.650676, 1.278717, 0.33525], [5.109479, 3.698521, 1.030697], [3.650676, 6.102796, 1.8018], [5.107931, 8.533166, 2.403526], [3.650676, 2.245832, 3.064259], [5.108042, 4.681411, 3.889351], [3.650676, 7.033019, 4.585604], [5.108831, 0.733729, 5.121253], [5.115471, 6.611597, 16.9732], [3.650676, 2.205636, 15.734556], [5.093336, 4.591034, 15.105871], [3.650676, 7.081602, 14.569302], [5.122742, 0.670165, 13.831016], [3.650676, 3.100651, 13.034181], [5.131388, 5.580728, 12.4103], [3.650676, 8.009283, 11.790968], [5.118844, 1.653636, 10.99425], [3.650676, 4.101943, 10.374149], [5.101672, 6.599237, 9.728431], [3.650676, 9.036813, 8.908975], [5.115623, 2.6428, 8.222475], [3.650676, 5.098349, 7.68558], [5.10975, 7.473596, 7.013711], [3.650676, 3.106993, 5.788162], [6.56949, 8.97602, 17.644225], [8.025157, 2.688324, 18.157647], [6.566619, 5.033573, 18.861711], [8.025157, 7.467079, 19.695054], [6.567781, 1.186021, 20.352296], [8.025157, 3.612418, 20.950158], [6.567417, 6.013818, 21.72426], [8.025157, 8.44003, 22.418716], [6.567351, 1.2755, 0.336754], [8.025157, 3.697309, 1.031387], [6.566366, 6.103808, 1.798805], [8.025157, 8.531955, 2.406528], [6.566998, 2.242392, 3.064064], [8.025157, 4.681178, 3.883323], [6.568824, 7.032463, 4.585138], [8.025157, 0.731192, 5.129696], [8.025157, 6.603112, 16.968873], [6.567169, 2.214211, 15.734672], [8.025157, 4.596476, 15.071952], [6.579157, 7.020714, 14.521303], [8.025157, 0.668636, 13.842912], [6.584255, 3.127772, 13.033191], [8.025157, 5.582393, 12.406239], [6.584271, 7.988371, 11.783556], [8.025157, 1.647778, 10.981808], [6.590555, 4.120014, 10.381277], [8.025157, 6.571152, 9.757673], [6.566314, 9.017659, 8.913682], [8.025157, 2.619336, 8.196816], [6.566804, 5.096361, 7.680394], [8.025157, 7.465488, 7.026946], [6.5657, 3.111484, 5.778412]]}, "relaxed_by_dft_angstrom": {"symbols": ["Au", "Au", "Au", "Au", "Au", "Au", "Au", "Au", "Au", "Au", "Au", "Au", "Au", "Au", "Au", "Au", "Au", "Au", "Au", "Au", "Au", "Au", "Au", "Au", "Au", "Au", "Au", "Au", "Au", "Au", "Au", "Au", "Au", "Au", "Au", "Au", "Au", "Au", "Au", "Au", "Au", "Au", "Au", "Au", "Au", "Au", "Au", "Au", "Au", "Au", "Au", "Au", "Au", "Au", "Au", "Au", "Au", "Au", "Au", "Au", "Au", "Au", "Au", "Au", "Au", "Au", "Au", "Au", "Au", "Au", "Au", "Au", "Au", "Au", "Au", "Au", "Au", "Au", "Au", "Au", "Au", "Au", "Au", "Au", "Au", "Au", "Rh", "Au", "Au", "Au", "Au", "Au", "Au", "Au", "Au", "Au"], "cell": [[8.748961, 0.0, 0.0], [0.0, 8.748961, 0.0], [0.0, 0.874896, 22.723757]], "positions": [[0.731863, 8.97602, 17.644225], [2.191876, 2.683447, 18.16264], [0.734734, 5.033573, 18.861711], [2.192577, 7.467618, 19.698371], [0.733572, 1.186021, 20.352296], [2.192026, 3.612632, 20.949677], [0.733936, 6.013818, 21.72426], [2.192639, 8.439531, 22.419815], [0.734002, 1.2755, 0.336754], [2.191874, 3.698521, 1.030697], [0.734986, 6.103808, 1.798805], [2.193422, 8.533166, 2.403526], [0.734355, 2.242392, 3.064064], [2.193311, 4.681411, 3.889351], [0.732529, 7.032463, 4.585138], [2.192522, 0.733729, 5.121253], [2.185882, 6.611597, 16.9732], [0.734184, 2.214211, 15.734672], [2.208017, 4.591034, 15.105871], [0.722196, 7.020714, 14.521303], [2.17861, 0.670165, 13.831016], [0.717098, 3.127772, 13.033191], [2.169965, 5.580728, 12.4103], [0.717082, 7.988371, 11.783556], [2.182509, 1.653636, 10.99425], [0.710798, 4.120014, 10.381277], [2.199681, 6.599237, 9.728431], [0.735039, 9.017659, 8.913682], [2.18573, 2.6428, 8.222475], [0.734549, 5.096361, 7.680394], [2.191603, 7.473596, 7.013711], [0.735653, 3.111484, 5.778412], [3.650676, 8.977467, 17.648462], [5.109477, 2.683447, 18.16264], [3.650676, 5.034619, 18.862711], [5.108776, 7.467618, 19.698371], [3.650676, 1.184809, 20.355001], [5.109327, 3.612632, 20.949677], [3.650676, 6.01323, 21.726295], [5.108714, 8.439531, 22.419815], [3.650676, 1.278717, 0.33525], [5.109479, 3.698521, 1.030697], [3.650676, 6.102796, 1.8018], [5.107931, 8.533166, 2.403526], [3.650676, 2.245832, 3.064259], [5.108042, 4.681411, 3.889351], [3.650676, 7.033019, 4.585604], [5.108831, 0.733729, 5.121253], [5.115471, 6.611597, 16.9732], [3.650676, 2.205636, 15.734556], [5.093336, 4.591034, 15.105871], [3.650676, 7.081602, 14.569302], [5.122742, 0.670165, 13.831016], [3.650676, 3.100651, 13.034181], [5.131388, 5.580728, 12.4103], [3.650676, 8.009283, 11.790968], [5.118844, 1.653636, 10.99425], [3.650676, 4.101943, 10.374149], [5.101672, 6.599237, 9.728431], [3.650676, 9.036813, 8.908975], [5.115623, 2.6428, 8.222475], [3.650676, 5.098349, 7.68558], [5.10975, 7.473596, 7.013711], [3.650676, 3.106993, 5.788162], [6.56949, 8.97602, 17.644225], [8.025157, 2.688324, 18.157647], [6.566619, 5.033573, 18.861711], [8.025157, 7.467079, 19.695054], [6.567781, 1.186021, 20.352296], [8.025157, 3.612418, 20.950158], [6.567417, 6.013818, 21.72426], [8.025157, 8.44003, 22.418716], [6.567351, 1.2755, 0.336754], [8.025157, 3.697309, 1.031387], [6.566366, 6.103808, 1.798805], [8.025157, 8.531955, 2.406528], [6.566998, 2.242392, 3.064064], [8.025157, 4.681178, 3.883323], [6.568824, 7.032463, 4.585138], [8.025157, 0.731192, 5.129696], [8.025157, 6.603112, 16.968873], [6.567169, 2.214211, 15.734672], [8.025157, 4.596476, 15.071952], [6.579157, 7.020714, 14.521303], [8.025157, 0.668636, 13.842912], [6.584255, 3.127772, 13.033191], [8.025157, 5.582393, 12.406239], [6.584271, 7.988371, 11.783556], [8.025157, 1.647778, 10.981808], [6.590555, 4.120014, 10.381277], [8.025157, 6.571152, 9.757673], [6.566314, 9.017659, 8.913682], [8.025157, 2.619336, 8.196816], [6.566804, 5.096361, 7.680394], [8.025157, 7.465488, 7.026946], [6.5657, 3.111484, 5.778412]]}}, {"cell": "Σ9(221) tilt boundary with one Rh", "site": "in place of one Au, 0.1 Å from site 6, with like sites only 2.92 Å apart, 11 neighbours at 2.82–2.90 Å and the next at 4.12", "energy_from_the_grain_eV": 0.196, "k_mesh": [4, 4, 2], "energy_eV": -1256944.8394586411, "stress_GPa": [[2.0443, -0.0, -0.0], [-0.0, 1.2143, 0.0127], [-0.0, 0.0127, 0.5257]], "total_site_moment_bohr_magnetons": 0.0, "start_made_by": "relaxation in the learned potential PET-OMat", "start_angstrom": {"symbols": ["Au", "Au", "Au", "Au", "Au", "Au", "Au", "Au", "Au", "Au", "Au", "Au", "Au", "Au", "Au", "Au", "Au", "Au", "Au", "Au", "Au", "Au", "Au", "Au", "Au", "Au", "Au", "Au", "Au", "Au", "Au", "Au", "Au", "Au", "Au", "Au", "Au", "Au", "Au", "Au", "Au", "Au", "Au", "Au", "Au", "Au", "Au", "Au", "Au", "Au", "Au", "Au", "Au", "Au", "Au", "Au", "Au", "Au", "Au", "Au", "Au", "Au", "Au", "Au", "Au", "Au", "Rh", "Au", "Au", "Au", "Au", "Au", "Au", "Au", "Au", "Au", "Au", "Au", "Au", "Au", "Au", "Au", "Au", "Au", "Au", "Au", "Au", "Au", "Au", "Au", "Au", "Au", "Au", "Au", "Au", "Au"], "cell": [[8.748961, 0.0, 0.0], [0.0, 8.748961, 0.0], [0.0, 0.874896, 22.723757]], "positions": [[0.714733, 8.959007, 17.632037], [2.192516, 2.671144, 18.178602], [0.713375, 5.021792, 18.911668], [2.192516, 7.467065, 19.701086], [0.724883, 1.177279, 20.327805], [2.192516, 3.595661, 20.960395], [0.738636, 6.012355, 21.731575], [2.192516, 8.44935, 22.405581], [0.729384, 1.271407, 0.322616], [2.192516, 3.692021, 1.030597], [0.732272, 6.110272, 1.780432], [2.192516, 8.540565, 2.394488], [0.734201, 2.242061, 3.056424], [2.192516, 4.694219, 3.862044], [0.734552, 7.045423, 4.564942], [2.192516, 0.744046, 5.125914], [2.192516, 6.571123, 17.021528], [0.737387, 2.223493, 15.758471], [2.192516, 4.601784, 15.093898], [0.729072, 7.073946, 14.622623], [2.192516, 0.66356, 13.862825], [0.734586, 3.088794, 13.036073], [2.192516, 5.598019, 12.421474], [0.73472, 8.028329, 11.799325], [2.192516, 1.663109, 10.970207], [0.733754, 4.107315, 10.368452], [2.192516, 6.609275, 9.735545], [0.73462, 9.025472, 8.891488], [2.192516, 2.625645, 8.179496], [0.734211, 5.096036, 7.691348], [2.192516, 7.460596, 6.998848], [0.735175, 3.136793, 5.758631], [3.6703, 8.959007, 17.632037], [5.139196, 2.740101, 18.157027], [3.671658, 5.021792, 18.911668], [5.115458, 7.456632, 19.690996], [3.660149, 1.177279, 20.327805], [5.119195, 3.599481, 20.948587], [3.646396, 6.012355, 21.731575], [5.107762, 8.440216, 22.404693], [3.655648, 1.271407, 0.322616], [5.109263, 3.691109, 1.024468], [3.65276, 6.110272, 1.780432], [5.109499, 8.531694, 2.402126], [3.650832, 2.242061, 3.056424], [5.110686, 4.69496, 3.863774], [3.650481, 7.045423, 4.564942], [5.108673, 0.745612, 5.126997], [5.139785, 6.507495, 17.034959], [3.647646, 2.223493, 15.758471], [5.110878, 4.585493, 15.089258], [3.65596, 7.073946, 14.622623], [5.105847, 0.65945, 13.865417], [3.650446, 3.088794, 13.036073], [5.10758, 5.596498, 12.42207], [3.650313, 8.028329, 11.799325], [5.108176, 1.660408, 10.966585], [3.651278, 4.107315, 10.368452], [5.108527, 6.608438, 9.735788], [3.650413, 9.025472, 8.891488], [5.10891, 2.624069, 8.176928], [3.650821, 5.096036, 7.691348], [5.11089, 7.458966, 6.997001], [3.649858, 3.136793, 5.758631], [6.566997, 8.969287, 17.633728], [7.994797, 2.740101, 18.157027], [6.566997, 5.05948, 18.995917], [8.018536, 7.456632, 19.690996], [6.566997, 1.172611, 20.336283], [8.014799, 3.599481, 20.948587], [6.566997, 5.991372, 21.688526], [8.026232, 8.440216, 22.404693], [6.566997, 1.262159, 0.330839], [8.02473, 3.691109, 1.024468], [6.566997, 6.096253, 1.748729], [8.024494, 8.531694, 2.402126], [6.566997, 2.241448, 3.054848], [8.023308, 4.69496, 3.863774], [6.566997, 7.047279, 4.551033], [8.02532, 0.745612, 5.126997], [7.994209, 6.507495, 17.034959], [6.566997, 2.211517, 15.743467], [8.023115, 4.585493, 15.089258], [6.566997, 7.069238, 14.607607], [8.028147, 0.65945, 13.865417], [6.566997, 3.082596, 13.029518], [8.026413, 5.596498, 12.42207], [6.566997, 8.029292, 11.796553], [8.025818, 1.660408, 10.966585], [6.566997, 4.107539, 10.368404], [8.025467, 6.608438, 9.735788], [6.566997, 9.023944, 8.890428], [8.025084, 2.624069, 8.176928], [6.566997, 5.09427, 7.691112], [8.023104, 7.458966, 6.997001], [6.566997, 3.135424, 5.756936]]}, "relaxed_by_dft_angstrom": {"symbols": ["Au", "Au", "Au", "Au", "Au", "Au", "Au", "Au", "Au", "Au", "Au", "Au", "Au", "Au", "Au", "Au", "Au", "Au", "Au", "Au", "Au", "Au", "Au", "Au", "Au", "Au", "Au", "Au", "Au", "Au", "Au", "Au", "Au", "Au", "Au", "Au", "Au", "Au", "Au", "Au", "Au", "Au", "Au", "Au", "Au", "Au", "Au", "Au", "Au", "Au", "Au", "Au", "Au", "Au", "Au", "Au", "Au", "Au", "Au", "Au", "Au", "Au", "Au", "Au", "Au", "Au", "Rh", "Au", "Au", "Au", "Au", "Au", "Au", "Au", "Au", "Au", "Au", "Au", "Au", "Au", "Au", "Au", "Au", "Au", "Au", "Au", "Au", "Au", "Au", "Au", "Au", "Au", "Au", "Au", "Au", "Au"], "cell": [[8.748961, 0.0, 0.0], [0.0, 8.748961, 0.0], [0.0, 0.874896, 22.723757]], "positions": [[0.710952, 8.962525, 17.638247], [2.192516, 2.669515, 18.189219], [0.716092, 5.022355, 18.915499], [2.192516, 7.466284, 19.700924], [0.723964, 1.172645, 20.334181], [2.192516, 3.594501, 20.964281], [0.742065, 6.010623, 21.734336], [2.192516, 8.448613, 22.408497], [0.7281, 1.276998, 0.322176], [2.192516, 3.694026, 1.031432], [0.734379, 6.111996, 1.784785], [2.192516, 8.54395, 2.391561], [0.731231, 2.243895, 3.053927], [2.192516, 4.688923, 3.863091], [0.73546, 7.04182, 4.564013], [2.192516, 0.740574, 5.121886], [2.192516, 6.577605, 17.021938], [0.736256, 2.229088, 15.765921], [2.192516, 4.603925, 15.092548], [0.729395, 7.077205, 14.622629], [2.192516, 0.666087, 13.867938], [0.734269, 3.086607, 13.037769], [2.192516, 5.596795, 12.417836], [0.734335, 8.029139, 11.803453], [2.192516, 1.663221, 10.971431], [0.734561, 4.106002, 10.367261], [2.192516, 6.609776, 9.733678], [0.735381, 9.022252, 8.895747], [2.192516, 2.623448, 8.177798], [0.734346, 5.093132, 7.687084], [2.192516, 7.45911, 6.997678], [0.733792, 3.129706, 5.756539], [3.67408, 8.962525, 17.638247], [5.143614, 2.750494, 18.163318], [3.668941, 5.022355, 18.915499], [5.115946, 7.44856, 19.69167], [3.661069, 1.172645, 20.334181], [5.120498, 3.594664, 20.943716], [3.642967, 6.010623, 21.734336], [5.108921, 8.432377, 22.404658], [3.656933, 1.276998, 0.322176], [5.109524, 3.698485, 1.020148], [3.650654, 6.111996, 1.784785], [5.110289, 8.533867, 2.391548], [3.653802, 2.243895, 3.053927], [5.112847, 4.694084, 3.864549], [3.649573, 7.04182, 4.564013], [5.108341, 0.739381, 5.119214], [5.142613, 6.509562, 17.038216], [3.648777, 2.229088, 15.765921], [5.107344, 4.594209, 15.078374], [3.655638, 7.077205, 14.622629], [5.106898, 0.664601, 13.869804], [3.650764, 3.086607, 13.037769], [5.108412, 5.59792, 12.41437], [3.650697, 8.029139, 11.803453], [5.10896, 1.658899, 10.967774], [3.650472, 4.106002, 10.367261], [5.109207, 6.60832, 9.731953], [3.649652, 9.022252, 8.895747], [5.107687, 2.622045, 8.178694], [3.650687, 5.093132, 7.687084], [5.110901, 7.457663, 6.996771], [3.65124, 3.129706, 5.756539], [6.566997, 8.975575, 17.63112], [7.99038, 2.750494, 18.163318], [6.566997, 5.059439, 18.99177], [8.018048, 7.44856, 19.69167], [6.566997, 1.158854, 20.341289], [8.013496, 3.594664, 20.943716], [6.566997, 5.983718, 21.684369], [8.025073, 8.432377, 22.404658], [6.566997, 1.270566, 0.327162], [8.024469, 3.698485, 1.020148], [6.566997, 6.098732, 1.753505], [8.023705, 8.533867, 2.391548], [6.566997, 2.24531, 3.050269], [8.021147, 4.694084, 3.864549], [6.566997, 7.046297, 4.55224], [8.025652, 0.739381, 5.119214], [7.99138, 6.509562, 17.038216], [6.566997, 2.224081, 15.745378], [8.026649, 4.594209, 15.078374], [6.566997, 7.075646, 14.61287], [8.027095, 0.664601, 13.869804], [6.566997, 3.086028, 13.028654], [8.025581, 5.59792, 12.41437], [6.566997, 8.029448, 11.801721], [8.025034, 1.658899, 10.967774], [6.566997, 4.104912, 10.364559], [8.024786, 6.60832, 9.731953], [6.566997, 9.022333, 8.893003], [8.026306, 2.622045, 8.178694], [6.566997, 5.089146, 7.685904], [8.023092, 7.457663, 6.996771], [6.566997, 3.123009, 5.755386]]}}, {"cell": "clean Σ11(113) tilt boundary", "k_mesh": [4, 4, 2], "energy_eV": -1263695.1050534805, "stress_GPa": [[1.6013, 0.0228, -0.0602], [0.0228, 1.009, -0.0839], [-0.0602, -0.0839, 0.1366]], "total_site_moment_bohr_magnetons": 0.0, "start_made_by": "relaxation in the learned potential PET-OMat", "start_angstrom": {"symbols": ["Au", "Au", "Au", "Au", "Au", "Au", "Au", "Au", "Au", "Au", "Au", "Au", "Au", "Au", "Au", "Au", "Au", "Au", "Au", "Au", "Au", "Au", "Au", "Au", "Au", "Au", "Au", "Au", "Au", "Au", "Au", "Au", "Au", "Au", "Au", "Au", "Au", "Au", "Au", "Au", "Au", "Au", "Au", "Au", "Au", "Au", "Au", "Au", "Au", "Au", "Au", "Au", "Au", "Au", "Au", "Au", "Au", "Au", "Au", "Au", "Au", "Au", "Au", "Au", "Au", "Au", "Au", "Au", "Au", "Au", "Au", "Au", "Au", "Au", "Au", "Au", "Au", "Au", "Au", "Au", "Au", "Au", "Au", "Au", "Au", "Au", "Au", "Au", "Au", "Au", "Au", "Au", "Au", "Au", "Au", "Au"], "cell": [[8.748961, 0.0, -0.0], [0.0, 9.672341, 0.0], [-1.45816, 0.322411, 20.203903]], "positions": [[1.474496, 0.889188, 15.903014], [1.472455, 3.501271, 17.052538], [0.012107, 1.27836, 18.371809], [0.009896, 3.880504, 19.562474], [2.925532, 1.340649, 0.649553], [2.923322, 3.942793, 1.840217], [1.462973, 1.719882, 3.159488], [1.460933, 4.331966, 4.309012], [0.013176, 3.117841, 14.535569], [1.46879, 0.89803, 13.159774], [1.469209, 3.515287, 12.022887], [0.009664, 1.307419, 10.686783], [2.925765, 3.913735, 9.525243], [1.46622, 1.705866, 8.18914], [1.466639, 4.323123, 7.052253], [2.922253, 2.103312, 5.676458], [2.932656, 5.725358, 15.903014], [2.930615, 8.337442, 17.052538], [1.470267, 6.114531, 18.371809], [1.468057, 8.716675, 19.562474], [4.383692, 6.17682, 0.649553], [4.381482, 8.778964, 1.840217], [2.921134, 6.556053, 3.159488], [2.919093, 9.168136, 4.309012], [1.471336, 7.954012, 14.535569], [2.92695, 5.734201, 13.159774], [2.927369, 8.351458, 12.022887], [1.467824, 6.143589, 10.686783], [4.383925, 8.749905, 9.525243], [2.92438, 6.542037, 8.18914], [2.924799, 9.159294, 7.052253], [4.380413, 6.939483, 5.676458], [4.390816, 0.889188, 15.903014], [4.388776, 3.501271, 17.052538], [2.928428, 1.27836, 18.371809], [2.926217, 3.880504, 19.562474], [5.841853, 1.340649, 0.649553], [5.839642, 3.942793, 1.840217], [4.379294, 1.719882, 3.159488], [4.377253, 4.331966, 4.309012], [2.929496, 3.117841, 14.535569], [4.38511, 0.89803, 13.159774], [4.385529, 3.515287, 12.022887], [2.925984, 1.307419, 10.686783], [5.842086, 3.913735, 9.525243], [4.382541, 1.705866, 8.18914], [4.382959, 4.323123, 7.052253], [5.838574, 2.103312, 5.676458], [5.848977, 5.725358, 15.903014], [5.846936, 8.337442, 17.052538], [4.386588, 6.114531, 18.371809], [4.384377, 8.716675, 19.562474], [7.300013, 6.17682, 0.649553], [7.297802, 8.778964, 1.840217], [5.837454, 6.556053, 3.159488], [5.835413, 9.168136, 4.309012], [4.387656, 7.954012, 14.535569], [5.84327, 5.734201, 13.159774], [5.843689, 8.351458, 12.022887], [4.384144, 6.143589, 10.686783], [7.300246, 8.749905, 9.525243], [5.840701, 6.542037, 8.18914], [5.84112, 9.159294, 7.052253], [7.296734, 6.939483, 5.676458], [7.307137, 0.889188, 15.903014], [7.305096, 3.501271, 17.052538], [5.844748, 1.27836, 18.371809], [5.842537, 3.880504, 19.562474], [0.009212, 1.340649, 0.649553], [0.007001, 3.942793, 1.840217], [7.295614, 1.719882, 3.159488], [7.293574, 4.331966, 4.309012], [5.845817, 3.117841, 14.535569], [7.301431, 0.89803, 13.159774], [7.30185, 3.515287, 12.022887], [5.842305, 1.307419, 10.686783], [0.009445, 3.913735, 9.525243], [7.298861, 1.705866, 8.18914], [7.29928, 4.323123, 7.052253], [0.005933, 2.103312, 5.676458], [0.016336, 5.725358, 15.903014], [0.014295, 8.337442, 17.052538], [7.302908, 6.114531, 18.371809], [7.300698, 8.716675, 19.562474], [1.467372, 6.17682, 0.649553], [1.465161, 8.778964, 1.840217], [0.004813, 6.556053, 3.159488], [0.002772, 9.168136, 4.309012], [7.303977, 7.954012, 14.535569], [0.010629, 5.734201, 13.159774], [0.011048, 8.351458, 12.022887], [7.300465, 6.143589, 10.686783], [1.467605, 8.749905, 9.525243], [0.00806, 6.542037, 8.18914], [0.008479, 9.159294, 7.052253], [1.464093, 6.939483, 5.676458]]}, "relaxed_by_dft_angstrom": {"symbols": ["Au", "Au", "Au", "Au", "Au", "Au", "Au", "Au", "Au", "Au", "Au", "Au", "Au", "Au", "Au", "Au", "Au", "Au", "Au", "Au", "Au", "Au", "Au", "Au", "Au", "Au", "Au", "Au", "Au", "Au", "Au", "Au", "Au", "Au", "Au", "Au", "Au", "Au", "Au", "Au", "Au", "Au", "Au", "Au", "Au", "Au", "Au", "Au", "Au", "Au", "Au", "Au", "Au", "Au", "Au", "Au", "Au", "Au", "Au", "Au", "Au", "Au", "Au", "Au", "Au", "Au", "Au", "Au", "Au", "Au", "Au", "Au", "Au", "Au", "Au", "Au", "Au", "Au", "Au", "Au", "Au", "Au", "Au", "Au", "Au", "Au", "Au", "Au", "Au", "Au", "Au", "Au", "Au", "Au", "Au", "Au"], "cell": [[8.748961, 0.0, 0.0], [0.0, 9.672341, 0.0], [-1.45816, 0.322411, 20.203903]], "positions": [[1.462733, 0.82337, 15.901835], [1.465332, 3.448402, 17.048125], [0.008065, 1.247848, 18.374719], [0.009498, 3.867455, 19.557189], [2.92593, 1.353698, 0.654838], [2.927363, 3.973306, 1.837307], [1.470097, 1.772751, 3.163901], [1.472696, 4.397784, 4.310191], [0.010022, 3.039723, 14.536268], [1.473554, 0.843399, 13.15572], [1.470501, 3.47619, 12.028495], [0.010741, 1.298794, 10.679949], [2.924688, 3.92236, 9.532078], [1.464928, 1.744964, 8.183531], [1.461875, 4.377754, 7.056307], [2.925407, 2.181431, 5.675758], [2.920893, 5.65954, 15.901835], [2.923492, 8.284573, 17.048125], [1.466226, 6.084018, 18.374719], [1.467659, 8.703626, 19.557189], [4.384091, 6.189869, 0.654838], [4.385524, 8.809476, 1.837307], [2.928257, 6.608922, 3.163901], [2.930856, 9.233954, 4.310191], [1.468182, 7.875893, 14.536268], [2.931714, 5.67957, 13.15572], [2.928662, 8.31236, 12.028495], [1.468901, 6.134964, 10.679949], [4.382848, 8.75853, 9.532078], [2.923088, 6.581134, 8.183531], [2.920035, 9.213925, 7.056307], [4.383567, 7.017601, 5.675758], [4.379053, 0.82337, 15.901835], [4.381652, 3.448402, 17.048125], [2.924386, 1.247848, 18.374719], [2.925819, 3.867455, 19.557189], [5.842251, 1.353698, 0.654838], [5.843684, 3.973306, 1.837307], [4.386417, 1.772751, 3.163901], [4.389017, 4.397784, 4.310191], [2.926343, 3.039723, 14.536268], [4.389874, 0.843399, 13.15572], [4.386822, 3.47619, 12.028495], [2.927061, 1.298794, 10.679949], [5.841008, 3.92236, 9.532078], [4.381248, 1.744964, 8.183531], [4.378195, 4.377754, 7.056307], [5.841727, 2.181431, 5.675758], [5.837213, 5.65954, 15.901835], [5.839812, 8.284573, 17.048125], [4.382546, 6.084018, 18.374719], [4.383979, 8.703626, 19.557189], [7.300411, 6.189869, 0.654838], [7.301844, 8.809476, 1.837307], [5.844578, 6.608922, 3.163901], [5.847177, 9.233954, 4.310191], [4.384503, 7.875893, 14.536268], [5.848035, 5.67957, 13.15572], [5.844982, 8.31236, 12.028495], [4.385221, 6.134964, 10.679949], [7.299168, 8.75853, 9.532078], [5.839408, 6.581134, 8.183531], [5.836355, 9.213925, 7.056307], [7.299887, 7.017601, 5.675758], [7.295373, 0.82337, 15.901835], [7.297973, 3.448402, 17.048125], [5.840706, 1.247848, 18.374719], [5.842139, 3.867455, 19.557189], [0.00961, 1.353698, 0.654838], [0.011043, 3.973306, 1.837307], [7.302738, 1.772751, 3.163901], [7.305337, 4.397784, 4.310191], [5.842663, 3.039723, 14.536268], [7.306195, 0.843399, 13.15572], [7.303142, 3.47619, 12.028495], [5.843382, 1.298794, 10.679949], [0.008368, 3.92236, 9.532078], [7.297568, 1.744964, 8.183531], [7.294516, 4.377754, 7.056307], [0.009086, 2.181431, 5.675758], [0.004572, 5.65954, 15.901835], [0.007172, 8.284573, 17.048125], [7.298866, 6.084018, 18.374719], [7.300299, 8.703626, 19.557189], [1.46777, 6.189869, 0.654838], [1.469203, 8.809476, 1.837307], [0.011937, 6.608922, 3.163901], [0.014536, 9.233954, 4.310191], [7.300823, 7.875893, 14.536268], [0.015394, 5.67957, 13.15572], [0.012341, 8.31236, 12.028495], [7.301542, 6.134964, 10.679949], [1.466528, 8.75853, 9.532078], [0.006767, 6.581134, 8.183531], [0.003715, 9.213925, 7.056307], [1.467247, 7.017601, 5.675758]]}}, {"cell": "Σ11(113) tilt boundary with one Rh", "site": "in place of one Au, 0.0 Å from site 4, with like sites only 2.86 Å apart, 12 neighbours at 2.83–2.97 Å and the next at 4.01", "energy_from_the_grain_eV": 0.071, "k_mesh": [4, 4, 2], "energy_eV": -1256946.4176805154, "stress_GPa": [[1.7577, 0.0039, -0.0562], [0.0039, 1.4532, -0.0894], [-0.0562, -0.0894, 0.6231]], "total_site_moment_bohr_magnetons": 0.0, "start_made_by": "relaxation in the learned potential PET-OMat", "start_angstrom": {"symbols": ["Au", "Au", "Au", "Au", "Au", "Au", "Au", "Au", "Au", "Au", "Au", "Au", "Rh", "Au", "Au", "Au", "Au", "Au", "Au", "Au", "Au", "Au", "Au", "Au", "Au", "Au", "Au", "Au", "Au", "Au", "Au", "Au", "Au", "Au", "Au", "Au", "Au", "Au", "Au", "Au", "Au", "Au", "Au", "Au", "Au", "Au", "Au", "Au", "Au", "Au", "Au", "Au", "Au", "Au", "Au", "Au", "Au", "Au", "Au", "Au", "Au", "Au", "Au", "Au", "Au", "Au", "Au", "Au", "Au", "Au", "Au", "Au", "Au", "Au", "Au", "Au", "Au", "Au", "Au", "Au", "Au", "Au", "Au", "Au", "Au", "Au", "Au", "Au", "Au", "Au", "Au", "Au", "Au", "Au", "Au", "Au"], "cell": [[8.748961, 0.0, 0.0], [0.0, 9.672341, 0.0], [-1.45816, 0.322411, 20.203903]], "positions": [[1.46466, 0.805571, 15.897554], [1.462363, 3.434216, 17.049655], [0.010317, 1.245285, 18.373701], [0.00845, 3.869993, 19.564074], [2.924552, 1.366432, 0.664097], [2.926983, 3.990991, 1.857484], [1.466654, 1.799678, 3.176761], [1.468078, 4.427957, 4.33723], [0.015849, 3.018744, 14.515711], [1.47041, 0.823903, 13.150347], [1.49157, 3.460143, 11.994987], [0.009522, 1.281969, 10.68362], [2.927128, 3.9295, 9.54174], [1.489262, 1.793829, 8.212915], [1.491425, 4.402858, 7.096498], [2.92517, 2.193897, 5.678852], [2.916638, 5.64078, 15.905623], [2.924249, 8.271801, 17.051913], [1.466768, 6.077372, 18.379818], [1.469096, 8.706675, 19.562883], [4.383713, 6.199007, 0.665821], [4.38401, 8.826447, 1.847729], [2.928397, 6.628414, 3.180367], [2.92705, 9.255954, 4.322704], [1.468059, 7.85071, 14.53586], [2.935869, 5.665689, 13.161657], [2.930832, 8.302166, 12.023035], [1.488846, 6.094432, 10.668219], [4.383991, 8.760908, 9.54325], [2.926468, 6.581697, 8.215069], [2.925408, 9.233295, 7.076563], [4.383859, 7.046433, 5.693957], [4.380581, 0.804283, 15.898602], [4.380704, 3.433462, 17.044303], [2.92461, 1.244963, 18.375859], [2.925867, 3.8698, 19.566892], [5.839559, 1.366906, 0.660026], [5.845029, 3.992559, 1.848981], [4.387201, 1.799708, 3.177856], [4.392846, 4.427521, 4.338687], [2.924161, 3.019998, 14.528706], [4.39154, 0.825003, 13.151111], [4.371354, 3.460664, 11.993661], [2.930707, 1.327484, 10.673512], [5.821921, 3.922043, 9.533772], [4.365044, 1.793251, 8.213711], [4.353765, 4.402721, 7.098435], [5.83847, 2.222261, 5.696262], [5.834186, 5.640378, 15.89769], [5.840837, 8.269874, 17.049264], [4.382377, 6.078575, 18.377599], [4.384953, 8.706896, 19.563498], [7.301113, 6.201058, 0.659114], [7.301403, 8.829141, 1.844788], [5.846605, 6.634362, 3.176328], [5.845111, 9.265386, 4.321702], [4.384057, 7.851137, 14.535795], [5.85101, 5.645492, 13.145727], [5.837382, 8.270223, 12.021749], [4.372413, 6.093761, 10.667054], [7.303272, 8.758992, 9.535884], [5.846798, 6.616296, 8.182776], [5.829491, 9.269878, 7.071338], [7.300564, 7.065313, 5.68884], [7.296549, 0.805568, 15.895856], [7.296479, 3.431552, 17.03386], [5.842032, 1.244432, 18.374163], [5.843907, 3.870391, 19.55598], [0.010059, 1.366627, 0.658832], [0.009974, 3.992703, 1.848281], [7.301521, 1.799637, 3.170899], [7.304564, 4.425639, 4.327237], [5.833252, 3.018998, 14.512605], [7.30599, 0.803484, 13.148259], [7.306417, 3.448484, 12.01781], [5.851387, 1.281654, 10.68442], [0.034296, 3.922398, 9.533317], [7.301442, 1.777967, 8.197927], [7.296679, 4.415625, 7.071593], [0.012376, 2.22327, 5.695836], [-0.000209, 5.640502, 15.899154], [0.007991, 8.270789, 17.048511], [7.300123, 6.077466, 18.374743], [7.302539, 8.707886, 19.559945], [1.468784, 6.199738, 0.663264], [1.46814, 8.826292, 1.846613], [0.011234, 6.634308, 3.175572], [0.009718, 9.265648, 4.321919], [7.300311, 7.851284, 14.531009], [0.02057, 5.645544, 13.147566], [0.023803, 8.269614, 12.021728], [7.305888, 6.116101, 10.668665], [1.473958, 8.761583, 9.543011], [0.007328, 6.616433, 8.182892], [0.020825, 9.270117, 7.071532], [1.467783, 7.047731, 5.693822]]}, "relaxed_by_dft_angstrom": {"symbols": ["Au", "Au", "Au", "Au", "Au", "Au", "Au", "Au", "Au", "Au", "Au", "Au", "Rh", "Au", "Au", "Au", "Au", "Au", "Au", "Au", "Au", "Au", "Au", "Au", "Au", "Au", "Au", "Au", "Au", "Au", "Au", "Au", "Au", "Au", "Au", "Au", "Au", "Au", "Au", "Au", "Au", "Au", "Au", "Au", "Au", "Au", "Au", "Au", "Au", "Au", "Au", "Au", "Au", "Au", "Au", "Au", "Au", "Au", "Au", "Au", "Au", "Au", "Au", "Au", "Au", "Au", "Au", "Au", "Au", "Au", "Au", "Au", "Au", "Au", "Au", "Au", "Au", "Au", "Au", "Au", "Au", "Au", "Au", "Au", "Au", "Au", "Au", "Au", "Au", "Au", "Au", "Au", "Au", "Au", "Au", "Au"], "cell": [[8.748961, 0.0, 0.0], [0.0, 9.672341, 0.0], [-1.45816, 0.322411, 20.203903]], "positions": [[1.46466, 0.805571, 15.897554], [1.462363, 3.434216, 17.049655], [0.010317, 1.245285, 18.373701], [0.00845, 3.869993, 19.564074], [2.924552, 1.366432, 0.664097], [2.926983, 3.990991, 1.857484], [1.466654, 1.799678, 3.176761], [1.468078, 4.427957, 4.33723], [0.015849, 3.018744, 14.515711], [1.47041, 0.823903, 13.150347], [1.49157, 3.460143, 11.994987], [0.009522, 1.281969, 10.68362], [2.927128, 3.9295, 9.54174], [1.489262, 1.793829, 8.212915], [1.491425, 4.402858, 7.096498], [2.92517, 2.193897, 5.678852], [2.916638, 5.64078, 15.905623], [2.924249, 8.271801, 17.051913], [1.466768, 6.077372, 18.379818], [1.469096, 8.706675, 19.562883], [4.383713, 6.199007, 0.665821], [4.38401, 8.826447, 1.847729], [2.928397, 6.628414, 3.180367], [2.92705, 9.255954, 4.322704], [1.468059, 7.85071, 14.53586], [2.935869, 5.665689, 13.161657], [2.930832, 8.302166, 12.023035], [1.488846, 6.094432, 10.668219], [4.383991, 8.760908, 9.54325], [2.926468, 6.581697, 8.215069], [2.925408, 9.233295, 7.076563], [4.383859, 7.046433, 5.693957], [4.380581, 0.804283, 15.898602], [4.380704, 3.433462, 17.044303], [2.92461, 1.244963, 18.375859], [2.925867, 3.8698, 19.566892], [5.839559, 1.366906, 0.660026], [5.845029, 3.992559, 1.848981], [4.387201, 1.799708, 3.177856], [4.392846, 4.427521, 4.338687], [2.924161, 3.019998, 14.528706], [4.39154, 0.825003, 13.151111], [4.371354, 3.460664, 11.993661], [2.930707, 1.327484, 10.673512], [5.821921, 3.922043, 9.533772], [4.365044, 1.793251, 8.213711], [4.353765, 4.402721, 7.098435], [5.83847, 2.222261, 5.696262], [5.834186, 5.640378, 15.89769], [5.840837, 8.269874, 17.049264], [4.382377, 6.078575, 18.377599], [4.384953, 8.706896, 19.563498], [7.301113, 6.201058, 0.659114], [7.301403, 8.829141, 1.844788], [5.846605, 6.634362, 3.176328], [5.845111, 9.265386, 4.321702], [4.384057, 7.851137, 14.535795], [5.85101, 5.645492, 13.145727], [5.837382, 8.270223, 12.021749], [4.372413, 6.093761, 10.667054], [7.303272, 8.758992, 9.535884], [5.846798, 6.616296, 8.182776], [5.829491, 9.269878, 7.071338], [7.300564, 7.065313, 5.68884], [7.296549, 0.805568, 15.895856], [7.296479, 3.431552, 17.03386], [5.842032, 1.244432, 18.374163], [5.843907, 3.870391, 19.55598], [0.010059, 1.366627, 0.658832], [0.009974, 3.992703, 1.848281], [7.301521, 1.799637, 3.170899], [7.304564, 4.425639, 4.327237], [5.833252, 3.018998, 14.512605], [7.30599, 0.803484, 13.148259], [7.306417, 3.448484, 12.01781], [5.851387, 1.281654, 10.68442], [0.034296, 3.922398, 9.533317], [7.301442, 1.777967, 8.197927], [7.296679, 4.415625, 7.071593], [0.012376, 2.22327, 5.695836], [-0.000209, 5.640502, 15.899154], [0.007991, 8.270789, 17.048511], [7.300123, 6.077466, 18.374743], [7.302539, 8.707886, 19.559945], [1.468784, 6.199738, 0.663264], [1.46814, 8.826292, 1.846613], [0.011234, 6.634308, 3.175572], [0.009718, 9.265648, 4.321919], [7.300311, 7.851284, 14.531009], [0.02057, 5.645544, 13.147566], [0.023803, 8.269614, 12.021728], [7.305888, 6.116101, 10.668665], [1.473958, 8.761583, 9.543011], [0.007328, 6.616433, 8.182892], [0.020825, 9.270117, 7.071532], [1.467783, 7.047731, 5.693822]]}}, {"cell": "Σ11(113) tilt boundary with one Rh", "site": "in place of one Au, 0.0 Å from site 1, with like sites only 2.75 Å apart, 11 neighbours at 2.72–2.95 Å and the next at 4.02", "energy_from_the_grain_eV": 0.201, "k_mesh": [4, 4, 2], "energy_eV": -1256946.2912832813, "stress_GPa": [[1.7571, 0.0035, -0.053], [0.0035, 1.4344, -0.1463], [-0.053, -0.1463, 0.5321]], "total_site_moment_bohr_magnetons": 0.0, "start_made_by": "relaxation in the learned potential PET-OMat", "start_angstrom": {"symbols": ["Au", "Au", "Au", "Au", "Au", "Au", "Au", "Au", "Au", "Au", "Au", "Au", "Au", "Au", "Au", "Au", "Au", "Au", "Au", "Au", "Au", "Au", "Au", "Au", "Au", "Au", "Au", "Au", "Au", "Au", "Au", "Au", "Au", "Au", "Au", "Au", "Au", "Au", "Au", "Au", "Au", "Au", "Au", "Au", "Au", "Au", "Au", "Au", "Au", "Au", "Au", "Au", "Au", "Au", "Au", "Au", "Au", "Au", "Au", "Au", "Au", "Au", "Au", "Au", "Au", "Au", "Au", "Au", "Au", "Au", "Au", "Rh", "Au", "Au", "Au", "Au", "Au", "Au", "Au", "Au", "Au", "Au", "Au", "Au", "Au", "Au", "Au", "Au", "Au", "Au", "Au", "Au", "Au", "Au", "Au", "Au"], "cell": [[8.748961, 0.0, 0.0], [0.0, 9.672341, 0.0], [-1.45816, 0.322411, 20.203903]], "positions": [[1.464994, 0.813687, 15.909457], [1.461456, 3.431299, 17.075744], [0.009277, 1.22787, 18.388595], [0.002058, 3.843448, 19.587861], [2.92263, 1.317481, 0.673411], [2.924717, 3.952646, 1.864556], [1.473034, 1.767266, 3.169614], [1.436857, 4.408999, 4.323974], [0.01119, 3.038535, 14.544178], [1.471656, 0.852172, 13.160097], [1.474096, 3.487164, 12.027795], [0.017513, 1.322723, 10.674852], [2.930668, 3.939993, 9.531837], [1.470131, 1.774766, 8.172857], [1.471245, 4.416789, 7.066745], [2.925588, 2.216138, 5.67353], [2.914199, 5.644825, 15.909162], [2.923682, 8.268101, 17.056509], [1.464981, 6.060187, 18.389191], [1.468553, 8.675488, 19.571847], [4.382869, 6.160313, 0.674491], [4.390963, 8.773343, 1.855298], [2.928036, 6.591095, 3.188293], [2.924755, 9.239461, 4.311645], [1.467885, 7.871501, 14.542913], [2.936778, 5.683342, 13.160231], [2.930907, 8.32343, 12.033285], [1.472969, 6.150746, 10.682438], [4.391459, 8.782761, 9.532748], [2.92741, 6.618895, 8.190661], [2.930511, 9.250769, 7.056017], [4.385512, 7.051201, 5.682588], [4.380325, 0.813473, 15.909931], [4.378508, 3.432895, 17.058184], [2.923733, 1.227406, 18.38882], [2.926803, 3.843526, 19.586922], [5.838544, 1.332981, 0.667771], [5.854708, 3.961237, 1.864414], [4.376384, 1.766712, 3.169091], [4.422631, 4.40767, 4.323143], [2.922237, 3.035505, 14.546235], [4.391462, 0.852842, 13.159556], [4.390809, 3.487189, 12.025445], [2.932818, 1.314468, 10.681154], [5.857436, 3.95261, 9.518688], [4.391972, 1.77465, 8.172631], [4.378312, 4.417298, 7.066322], [5.859111, 2.252442, 5.652644], [5.831771, 5.648612, 15.906888], [5.841303, 8.270647, 17.054421], [4.377945, 6.063894, 18.382427], [4.383463, 8.680649, 19.567318], [7.29843, 6.176591, 0.656406], [7.299644, 8.802884, 1.851019], [5.861964, 6.582755, 3.182782], [5.848719, 9.248734, 4.312501], [4.384969, 7.874509, 14.541385], [5.852569, 5.687411, 13.157027], [5.847064, 8.326425, 12.030621], [4.390293, 6.151041, 10.680556], [7.305823, 8.789768, 9.529766], [5.85037, 6.613508, 8.182226], [5.854392, 9.253707, 7.051647], [7.300144, 6.9947, 5.658328], [7.298077, 0.813888, 15.906534], [7.294605, 3.432166, 17.057251], [5.842033, 1.228098, 18.385659], [5.839425, 3.848381, 19.567615], [0.007463, 1.332153, 0.66892], [-0.006149, 3.960877, 1.865651], [7.298758, 1.806809, 3.174684], [7.304478, 4.412642, 4.267549], [5.839426, 3.039406, 14.537409], [7.306263, 0.854826, 13.155724], [7.307271, 3.490613, 12.027141], [5.848235, 1.32295, 10.674758], [0.004695, 3.95265, 9.519788], [7.305713, 1.794159, 8.17383], [7.298664, 4.418127, 6.987911], [-0.008507, 2.252016, 5.652153], [-0.00085, 5.645046, 15.910144], [0.008513, 8.268669, 17.056501], [7.299376, 6.062689, 18.38388], [7.302235, 8.680587, 19.566964], [1.465725, 6.160181, 0.673879], [1.459839, 8.772296, 1.855669], [-0.006366, 6.583558, 3.181861], [0.000621, 9.248131, 4.313224], [7.300938, 7.875041, 14.540165], [0.019867, 5.6867, 13.160427], [0.015551, 8.326392, 12.031144], [7.307129, 6.159799, 10.680262], [1.472164, 8.782074, 9.533455], [0.005707, 6.613417, 8.181889], [0.006506, 9.254346, 7.052613], [1.46565, 7.051739, 5.682703]]}, "relaxed_by_dft_angstrom": {"symbols": ["Au", "Au", "Au", "Au", "Au", "Au", "Au", "Au", "Au", "Au", "Au", "Au", "Au", "Au", "Au", "Au", "Au", "Au", "Au", "Au", "Au", "Au", "Au", "Au", "Au", "Au", "Au", "Au", "Au", "Au", "Au", "Au", "Au", "Au", "Au", "Au", "Au", "Au", "Au", "Au", "Au", "Au", "Au", "Au", "Au", "Au", "Au", "Au", "Au", "Au", "Au", "Au", "Au", "Au", "Au", "Au", "Au", "Au", "Au", "Au", "Au", "Au", "Au", "Au", "Au", "Au", "Au", "Au", "Au", "Au", "Au", "Rh", "Au", "Au", "Au", "Au", "Au", "Au", "Au", "Au", "Au", "Au", "Au", "Au", "Au", "Au", "Au", "Au", "Au", "Au", "Au", "Au", "Au", "Au", "Au", "Au"], "cell": [[8.748961, 0.0, 0.0], [0.0, 9.672341, 0.0], [-1.45816, 0.322411, 20.203903]], "positions": [[1.464994, 0.813687, 15.909457], [1.461456, 3.431299, 17.075744], [0.009277, 1.22787, 18.388595], [0.002058, 3.843448, 19.587861], [2.92263, 1.317481, 0.673411], [2.924717, 3.952646, 1.864556], [1.473034, 1.767266, 3.169614], [1.436857, 4.408999, 4.323974], [0.01119, 3.038535, 14.544178], [1.471656, 0.852172, 13.160097], [1.474096, 3.487164, 12.027795], [0.017513, 1.322723, 10.674852], [2.930668, 3.939993, 9.531837], [1.470131, 1.774766, 8.172857], [1.471245, 4.416789, 7.066745], [2.925588, 2.216138, 5.67353], [2.914199, 5.644825, 15.909162], [2.923682, 8.268101, 17.056509], [1.464981, 6.060187, 18.389191], [1.468553, 8.675488, 19.571847], [4.382869, 6.160313, 0.674491], [4.390963, 8.773343, 1.855298], [2.928036, 6.591095, 3.188293], [2.924755, 9.239461, 4.311645], [1.467885, 7.871501, 14.542913], [2.936778, 5.683342, 13.160231], [2.930907, 8.32343, 12.033285], [1.472969, 6.150746, 10.682438], [4.391459, 8.782761, 9.532748], [2.92741, 6.618895, 8.190661], [2.930511, 9.250769, 7.056017], [4.385512, 7.051201, 5.682588], [4.380325, 0.813473, 15.909931], [4.378508, 3.432895, 17.058184], [2.923733, 1.227406, 18.38882], [2.926803, 3.843526, 19.586922], [5.838544, 1.332981, 0.667771], [5.854708, 3.961237, 1.864414], [4.376384, 1.766712, 3.169091], [4.422631, 4.40767, 4.323143], [2.922237, 3.035505, 14.546235], [4.391462, 0.852842, 13.159556], [4.390809, 3.487189, 12.025445], [2.932818, 1.314468, 10.681154], [5.857436, 3.95261, 9.518688], [4.391972, 1.77465, 8.172631], [4.378312, 4.417298, 7.066322], [5.859111, 2.252442, 5.652644], [5.831771, 5.648612, 15.906888], [5.841303, 8.270647, 17.054421], [4.377945, 6.063894, 18.382427], [4.383463, 8.680649, 19.567318], [7.29843, 6.176591, 0.656406], [7.299644, 8.802884, 1.851019], [5.861964, 6.582755, 3.182782], [5.848719, 9.248734, 4.312501], [4.384969, 7.874509, 14.541385], [5.852569, 5.687411, 13.157027], [5.847064, 8.326425, 12.030621], [4.390293, 6.151041, 10.680556], [7.305823, 8.789768, 9.529766], [5.85037, 6.613508, 8.182226], [5.854392, 9.253707, 7.051647], [7.300144, 6.9947, 5.658328], [7.298077, 0.813888, 15.906534], [7.294605, 3.432166, 17.057251], [5.842033, 1.228098, 18.385659], [5.839425, 3.848381, 19.567615], [0.007463, 1.332153, 0.66892], [-0.006149, 3.960877, 1.865651], [7.298758, 1.806809, 3.174684], [7.304478, 4.412642, 4.267549], [5.839426, 3.039406, 14.537409], [7.306263, 0.854826, 13.155724], [7.307271, 3.490613, 12.027141], [5.848235, 1.32295, 10.674758], [0.004695, 3.95265, 9.519788], [7.305713, 1.794159, 8.17383], [7.298664, 4.418127, 6.987911], [-0.008507, 2.252016, 5.652153], [-0.00085, 5.645046, 15.910144], [0.008513, 8.268669, 17.056501], [7.299376, 6.062689, 18.38388], [7.302235, 8.680587, 19.566964], [1.465725, 6.160181, 0.673879], [1.459839, 8.772296, 1.855669], [-0.006366, 6.583558, 3.181861], [0.000621, 9.248131, 4.313224], [7.300938, 7.875041, 14.540165], [0.019867, 5.6867, 13.160427], [0.015551, 8.326392, 12.031144], [7.307129, 6.159799, 10.680262], [1.472164, 8.782074, 9.533455], [0.005707, 6.613417, 8.181889], [0.006506, 9.254346, 7.052613], [1.46565, 7.051739, 5.682703]]}}, {"cell": "Σ11(113) tilt boundary with one Rh", "site": "in place of one Au, 0.0 Å from site 3, with like sites only 2.92 Å apart, 12 neighbours at 2.89–2.97 Å and the next at 4.18", "energy_from_the_grain_eV": 0.231, "k_mesh": [4, 4, 2], "energy_eV": -1256946.2615585853, "stress_GPa": [[1.8054, 0.0067, -0.0562], [0.0067, 1.3876, -0.1092], [-0.0562, -0.1092, 0.5159]], "total_site_moment_bohr_magnetons": 0.0, "start_made_by": "relaxation in the learned potential PET-OMat", "start_angstrom": {"symbols": ["Au", "Au", "Au", "Au", "Au", "Au", "Au", "Au", "Au", "Au", "Au", "Au", "Au", "Au", "Au", "Au", "Au", "Au", "Au", "Au", "Au", "Au", "Au", "Au", "Au", "Au", "Au", "Au", "Au", "Au", "Au", "Rh", "Au", "Au", "Au", "Au", "Au", "Au", "Au", "Au", "Au", "Au", "Au", "Au", "Au", "Au", "Au", "Au", "Au", "Au", "Au", "Au", "Au", "Au", "Au", "Au", "Au", "Au", "Au", "Au", "Au", "Au", "Au", "Au", "Au", "Au", "Au", "Au", "Au", "Au", "Au", "Au", "Au", "Au", "Au", "Au", "Au", "Au", "Au", "Au", "Au", "Au", "Au", "Au", "Au", "Au", "Au", "Au", "Au", "Au", "Au", "Au", "Au", "Au", "Au", "Au"], "cell": [[8.748961, 0.0, 0.0], [0.0, 9.672341, 0.0], [-1.45816, 0.322411, 20.203903]], "positions": [[1.464573, 0.82253, 15.907079], [1.463256, 3.450398, 17.056233], [0.008975, 1.247591, 18.382072], [0.009343, 3.869345, 19.570835], [2.924141, 1.358381, 0.663595], [2.930006, 3.982161, 1.850718], [1.478435, 1.764125, 3.180064], [1.474852, 4.400665, 4.316171], [0.008679, 3.03988, 14.540354], [1.471603, 0.845973, 13.158805], [1.472591, 3.478116, 12.025897], [0.013756, 1.295906, 10.677946], [2.92945, 3.931487, 9.528358], [1.478279, 1.734961, 8.177764], [1.463071, 4.38082, 7.062282], [2.926946, 2.200157, 5.67979], [2.917323, 5.660279, 15.904757], [2.924885, 8.28383, 17.05445], [1.465688, 6.08444, 18.384205], [1.467559, 8.704159, 19.563148], [4.385105, 6.196723, 0.672611], [4.384259, 8.823623, 1.835423], [2.945317, 6.624253, 3.206429], [2.952873, 9.227406, 4.324722], [1.467938, 7.874106, 14.536763], [2.933606, 5.68259, 13.153626], [2.928588, 8.316273, 12.030245], [1.477143, 6.138505, 10.661457], [4.386209, 8.773036, 9.543172], [2.940315, 6.597256, 8.151309], [2.950249, 9.208008, 7.050966], [4.382039, 7.046509, 5.681989], [4.381165, 0.822984, 15.907782], [4.380667, 3.449817, 17.05476], [2.925694, 1.251759, 18.38112], [2.926796, 3.872326, 19.568013], [5.842393, 1.358983, 0.663831], [5.844146, 3.982406, 1.851052], [4.385598, 1.802333, 3.176947], [4.390715, 4.447119, 4.330953], [2.92405, 3.043054, 14.538786], [4.389204, 0.85049, 13.159458], [4.389586, 3.482087, 12.026955], [2.929532, 1.305076, 10.68033], [5.84344, 3.931391, 9.528641], [4.385527, 1.774925, 8.178666], [4.379722, 4.425249, 7.044415], [5.840679, 2.19983, 5.679351], [5.834858, 5.658356, 15.906171], [5.840987, 8.280238, 17.058403], [4.384089, 6.085048, 18.384438], [4.387402, 8.704406, 19.565987], [7.296117, 6.192455, 0.684062], [7.297548, 8.810872, 1.853392], [5.829744, 6.625177, 3.20687], [5.817768, 9.227711, 4.324813], [4.384538, 7.877907, 14.539259], [5.852346, 5.682058, 13.153882], [5.847884, 8.315186, 12.030902], [4.387879, 6.143933, 10.672548], [7.298546, 8.758878, 9.525616], [5.824406, 6.596995, 8.151599], [5.814887, 9.207559, 7.0509], [7.267416, 7.022177, 5.68067], [7.296817, 0.818952, 15.907608], [7.296225, 3.447226, 17.054406], [5.843649, 1.247754, 18.382665], [5.843914, 3.869836, 19.569985], [0.008886, 1.351868, 0.667253], [0.012344, 3.967703, 1.853869], [7.293215, 1.76371, 3.180134], [7.306926, 4.400828, 4.315903], [5.840906, 3.041944, 14.537876], [7.30595, 0.845051, 13.159212], [7.306351, 3.478367, 12.026176], [5.847683, 1.304372, 10.679853], [0.012116, 3.914763, 9.52763], [7.292648, 1.734276, 8.17704], [7.295463, 4.380113, 7.062573], [0.010089, 2.181866, 5.681743], [-0.00059, 5.656509, 15.901351], [0.008456, 8.278903, 17.053448], [7.300273, 6.0815, 18.393655], [7.303109, 8.69996, 19.570655], [1.474455, 6.192612, 0.684205], [1.472363, 8.810868, 1.853189], [0.013421, 6.612573, 3.186118], [0.010706, 9.231294, 4.320112], [7.300082, 7.872634, 14.539497], [0.018364, 5.68136, 13.14436], [0.01356, 8.312066, 12.024898], [7.299573, 6.13867, 10.660818], [1.473876, 8.759395, 9.525826], [0.008329, 6.583515, 8.172143], [0.007979, 9.209941, 7.056981], [1.496771, 7.022904, 5.681057]]}, "relaxed_by_dft_angstrom": {"symbols": ["Au", "Au", "Au", "Au", "Au", "Au", "Au", "Au", "Au", "Au", "Au", "Au", "Au", "Au", "Au", "Au", "Au", "Au", "Au", "Au", "Au", "Au", "Au", "Au", "Au", "Au", "Au", "Au", "Au", "Au", "Au", "Rh", "Au", "Au", "Au", "Au", "Au", "Au", "Au", "Au", "Au", "Au", "Au", "Au", "Au", "Au", "Au", "Au", "Au", "Au", "Au", "Au", "Au", "Au", "Au", "Au", "Au", "Au", "Au", "Au", "Au", "Au", "Au", "Au", "Au", "Au", "Au", "Au", "Au", "Au", "Au", "Au", "Au", "Au", "Au", "Au", "Au", "Au", "Au", "Au", "Au", "Au", "Au", "Au", "Au", "Au", "Au", "Au", "Au", "Au", "Au", "Au", "Au", "Au", "Au", "Au"], "cell": [[8.748961, 0.0, 0.0], [0.0, 9.672341, 0.0], [-1.45816, 0.322411, 20.203903]], "positions": [[1.464705, 0.82004, 15.908681], [1.464362, 3.447242, 17.058185], [0.007573, 1.246991, 18.383774], [0.008444, 3.870504, 19.570862], [2.925406, 1.361166, 0.665558], [2.92855, 3.985324, 1.852708], [1.477231, 1.764712, 3.177473], [1.467028, 4.39707, 4.31496], [0.011186, 3.042385, 14.540432], [1.472172, 0.842622, 13.159868], [1.471255, 3.478438, 12.025132], [0.012845, 1.301327, 10.680264], [2.928693, 3.932195, 9.525096], [1.477007, 1.73568, 8.180372], [1.463148, 4.375883, 7.061668], [2.929486, 2.197353, 5.68], [2.923393, 5.656412, 15.906852], [2.925624, 8.281505, 17.057088], [1.465528, 6.084396, 18.38371], [1.465805, 8.703459, 19.569248], [4.385485, 6.197112, 0.671302], [4.384746, 8.82631, 1.839404], [2.945472, 6.624612, 3.202071], [2.952011, 9.224806, 4.325281], [1.470076, 7.876826, 14.537629], [2.929006, 5.678893, 13.15761], [2.927414, 8.310938, 12.024446], [1.474946, 6.143363, 10.663562], [4.385914, 8.773628, 9.53982], [2.942337, 6.595824, 8.152108], [2.949752, 9.204135, 7.051671], [4.386157, 7.066108, 5.680526], [4.382455, 0.821984, 15.907452], [4.384368, 3.445891, 17.057468], [2.9238, 1.24692, 18.382181], [2.924772, 3.870649, 19.567654], [5.842597, 1.360671, 0.662837], [5.841989, 3.984541, 1.852604], [4.386294, 1.802936, 3.18045], [4.387289, 4.451252, 4.332587], [2.925985, 3.039441, 14.54084], [4.387771, 0.841714, 13.158523], [4.386673, 3.478246, 12.028311], [2.927306, 1.305547, 10.682539], [5.841636, 3.932536, 9.525671], [4.38435, 1.773423, 8.176833], [4.383998, 4.427831, 7.040485], [5.841254, 2.197548, 5.680713], [5.840585, 5.658731, 15.905957], [5.839936, 8.282025, 17.059269], [4.383514, 6.083107, 18.382206], [4.384676, 8.70434, 19.569551], [7.295454, 6.196739, 0.679465], [7.298327, 8.813128, 1.853517], [5.829252, 6.623169, 3.203705], [5.821604, 9.222855, 4.323803], [4.38423, 7.877178, 14.538443], [5.848, 5.680548, 13.154938], [5.846446, 8.312382, 12.026984], [4.38519, 6.141493, 10.672777], [7.298458, 8.764361, 9.523114], [5.825996, 6.596992, 8.154288], [5.818865, 9.2056, 7.050284], [7.271582, 7.013893, 5.682935], [7.298319, 0.820744, 15.906269], [7.298918, 3.447304, 17.054777], [5.842274, 1.24756, 18.381183], [5.841845, 3.870065, 19.57094], [0.009103, 1.354761, 0.665643], [0.010533, 3.974039, 1.84976], [7.292927, 1.76418, 3.177447], [7.308295, 4.395871, 4.31546], [5.84442, 3.041784, 14.536073], [7.304869, 0.844111, 13.157652], [7.304548, 3.478282, 12.024898], [5.844191, 1.306153, 10.681322], [0.010588, 3.924397, 9.529368], [7.2932, 1.735059, 8.181245], [7.303961, 4.3763, 7.062018], [0.010729, 2.172127, 5.681239], [0.005856, 5.659437, 15.902886], [0.007892, 8.280445, 17.057402], [7.298895, 6.081515, 18.389427], [7.300397, 8.701388, 19.570447], [1.473052, 6.19665, 0.68009], [1.472314, 8.813342, 1.854803], [0.011232, 6.614567, 3.183691], [0.011495, 9.229998, 4.318828], [7.301136, 7.87749, 14.539845], [0.01538, 5.680931, 13.148002], [0.011601, 8.313133, 12.02499], [7.297202, 6.143483, 10.664277], [1.472148, 8.763877, 9.523211], [0.01071, 6.587484, 8.173429], [0.010757, 9.210018, 7.054956], [1.500097, 7.014188, 5.678725]]}}, {"cell": "clean Σ5(100) twist boundary", "k_mesh": [4, 4, 2], "energy_eV": -1316346.947718376, "stress_GPa": [[1.8846, -0.038, -0.0541], [-0.038, 1.7833, 0.018], [-0.0541, 0.018, 0.1908]], "total_site_moment_bohr_magnetons": 0.0, "start_made_by": "relaxation in the learned potential PET-OMat", "start_angstrom": {"symbols": ["Au", "Au", "Au", "Au", "Au", "Au", "Au", "Au", "Au", "Au", "Au", "Au", "Au", "Au", "Au", "Au", "Au", "Au", "Au", "Au", "Au", "Au", "Au", "Au", "Au", "Au", "Au", "Au", "Au", "Au", "Au", "Au", "Au", "Au", "Au", "Au", "Au", "Au", "Au", "Au", "Au", "Au", "Au", "Au", "Au", "Au", "Au", "Au", "Au", "Au", "Au", "Au", "Au", "Au", "Au", "Au", "Au", "Au", "Au", "Au", "Au", "Au", "Au", "Au", "Au", "Au", "Au", "Au", "Au", "Au", "Au", "Au", "Au", "Au", "Au", "Au", "Au", "Au", "Au", "Au", "Au", "Au", "Au", "Au", "Au", "Au", "Au", "Au", "Au", "Au", "Au", "Au", "Au", "Au", "Au", "Au", "Au", "Au", "Au", "Au"], "cell": [[8.748961, -2.91632, 0.0], [2.91632, 8.748961, 0.0], [1.749792, -0.583264, 21.268301]], "positions": [[10.52832, 2.248546, 17.20622], [4.685574, 2.324675, 16.860195], [4.673985, 5.31329, 17.206249], [7.675675, 2.337467, 17.205697], [10.43812, -0.601266, 17.205359], [11.928068, 3.802462, 19.191777], [6.127068, 3.735578, 19.197805], [9.05504, 0.870618, 19.289798], [3.24663, 0.924336, 19.188972], [3.276237, 3.7679, 19.193999], [0.018773, 0.001207, 0.010574], [10.527249, -0.582976, 21.277035], [10.520151, 2.338549, 21.267928], [2.93247, 2.913242, 0.02152], [2.925372, 5.834768, 0.012413], [1.524553, 1.449329, 2.097671], [10.176384, 1.483891, 2.09545], [10.205991, 4.327455, 2.100476], [4.397581, 4.381173, 1.99965], [7.325553, 1.516214, 2.091643], [2.9243, 3.003246, 4.083229], [3.014501, 5.853057, 4.08409], [5.776946, 2.914324, 4.083752], [8.778636, -0.061499, 4.0832], [8.767047, 2.927117, 4.429254], [2.695462, 1.97962, 14.71824], [10.855504, 3.252784, 14.71735], [4.333188, 4.31359, 14.71738], [6.668658, 2.67314, 14.717902], [9.053063, 0.868845, 15.063404], [4.685056, 2.32728, 12.633801], [4.145741, 6.396571, 12.731822], [9.364015, -1.114792, 12.734627], [8.74641, 2.862464, 12.725794], [11.046468, 1.177823, 12.729601], [9.642631, -3.206745, 10.644724], [9.058894, 0.871101, 10.633778], [2.635133, 2.047729, 10.646564], [10.817488, 3.204062, 10.642885], [4.393726, 4.380691, 10.655671], [8.767564, 2.924512, 8.655648], [2.406153, 4.073968, 8.559848], [4.706211, 2.389328, 8.563655], [4.088606, 6.366584, 8.554822], [9.30688, -1.14478, 8.557627], [10.757159, 3.272172, 6.571209], [4.399557, 4.382946, 6.226045], [6.783963, 2.578652, 6.571547], [9.119432, 0.938202, 6.572069], [2.597117, 1.999008, 6.572098], [4.695679, -0.667775, 17.20622], [10.518215, 5.240995, 16.860195], [7.590305, -0.519351, 17.206249], [1.843034, -0.578853, 17.205697], [7.521799, 5.231375, 17.205359], [6.095427, 0.886142, 19.191777], [9.043388, -2.097063, 19.197805], [6.138719, 6.703259, 19.289798], [9.079271, 3.840657, 19.188972], [9.108878, 6.684221, 19.193999], [5.851414, 2.917528, 0.010574], [7.610928, 5.249665, 21.277035], [4.68751, -0.577771, 21.267928], [8.765111, 5.829563, 0.02152], [5.841692, 0.002127, 0.012413], [7.357194, 4.36565, 2.097671], [4.343743, -1.432429, 2.09545], [4.37335, 1.411135, 2.100476], [7.313901, -1.451468, 1.99965], [4.409232, 7.348855, 2.091643], [8.756941, 5.919566, 4.083229], [5.930821, 0.020416, 4.08409], [11.609587, 5.830644, 4.083752], [5.862316, 5.771142, 4.0832], [2.934406, 0.010796, 4.429254], [8.528103, 4.89594, 14.71824], [5.022863, 0.336463, 14.71735], [7.249509, -1.519051, 14.71738], [9.584978, -3.159501, 14.717902], [6.136743, 6.701486, 15.063404], [10.517697, 5.2436, 12.633801], [7.062061, 0.56393, 12.731822], [6.447695, 4.717849, 12.734627], [2.913769, -0.053857, 12.725794], [5.213827, -1.738497, 12.729601], [6.72631, 2.625896, 10.644724], [6.142574, 6.703742, 10.633778], [8.467774, 4.96405, 10.646564], [4.984847, 0.287742, 10.642885], [7.310047, -1.45195, 10.655671], [2.934923, 0.008191, 8.655648], [5.322473, -1.758673, 8.559848], [10.538852, 5.305648, 8.563655], [7.004926, 0.533943, 8.554822], [6.39056, 4.687861, 8.557627], [4.924518, 0.355851, 6.571209], [7.315878, -1.449695, 6.226045], [3.867642, 8.411293, 6.571547], [6.203112, 6.770843, 6.572069], [8.429758, 4.915328, 6.572098]]}, "relaxed_by_dft_angstrom": {"symbols": ["Au", "Au", "Au", "Au", "Au", "Au", "Au", "Au", "Au", "Au", "Au", "Au", "Au", "Au", "Au", "Au", "Au", "Au", "Au", "Au", "Au", "Au", "Au", "Au", "Au", "Au", "Au", "Au", "Au", "Au", "Au", "Au", "Au", "Au", "Au", "Au", "Au", "Au", "Au", "Au", "Au", "Au", "Au", "Au", "Au", "Au", "Au", "Au", "Au", "Au", "Au", "Au", "Au", "Au", "Au", "Au", "Au", "Au", "Au", "Au", "Au", "Au", "Au", "Au", "Au", "Au", "Au", "Au", "Au", "Au", "Au", "Au", "Au", "Au", "Au", "Au", "Au", "Au", "Au", "Au", "Au", "Au", "Au", "Au", "Au", "Au", "Au", "Au", "Au", "Au", "Au", "Au", "Au", "Au", "Au", "Au", "Au", "Au", "Au", "Au"], "cell": [[8.748961, -2.91632, 0.0], [2.91632, 8.748961, 0.0], [1.749792, -0.583264, 21.268301]], "positions": [[10.526207, 2.264002, 17.208182], [4.684093, 2.327112, 16.847706], [4.674184, 5.304876, 17.207951], [7.659124, 2.337966, 17.210229], [10.451172, -0.59909, 17.207412], [11.932421, 3.810074, 19.191038], [6.125629, 3.748337, 19.205041], [9.05925, 0.8701, 19.289341], [3.245659, 0.915497, 19.188831], [3.271506, 3.769402, 19.191925], [0.018774, 0.001207, 0.010574], [10.532606, -0.584734, 21.27878], [10.524332, 2.340078, 21.271041], [2.928289, 2.911713, 0.018408], [2.920015, 5.836526, 0.010669], [1.5202, 1.441717, 2.098411], [10.181115, 1.48239, 2.097524], [10.206961, 4.336295, 2.100617], [4.393371, 4.381691, 2.000107], [7.326992, 1.503454, 2.084407], [2.926414, 2.98779, 4.081267], [3.001449, 5.850881, 4.082037], [5.793497, 2.913825, 4.07922], [8.778437, -0.053084, 4.081498], [8.768527, 2.92468, 4.441743], [2.686326, 1.989192, 14.716188], [10.850295, 3.246172, 14.715649], [4.344153, 4.324686, 14.715418], [6.682198, 2.663608, 14.71337], [9.05571, 0.869907, 15.075893], [4.681378, 2.329391, 12.634258], [4.146825, 6.405272, 12.732562], [9.359488, -1.122446, 12.734768], [8.755216, 2.871808, 12.718558], [11.051153, 1.176186, 12.731675], [9.642631, -3.206745, 10.644724], [9.061322, 0.867369, 10.63689], [2.629792, 2.049537, 10.64482], [10.822828, 3.202255, 10.644629], [4.391299, 4.384423, 10.652558], [8.771243, 2.922401, 8.655191], [2.401467, 4.075605, 8.557774], [4.697404, 2.379983, 8.570891], [4.093133, 6.374237, 8.554681], [9.305796, -1.153481, 8.556887], [10.766295, 3.262599, 6.573261], [4.396911, 4.381885, 6.213555], [6.770423, 2.588183, 6.576078], [9.108468, 0.927105, 6.574031], [2.602325, 2.005619, 6.5738], [4.693566, -0.652319, 17.208182], [10.516734, 5.243432, 16.847706], [7.590505, -0.527765, 17.207951], [1.826484, -0.578354, 17.210229], [7.534852, 5.233551, 17.207412], [6.09978, 0.893754, 19.191038], [9.041949, -2.084303, 19.205041], [6.142929, 6.702741, 19.289341], [9.0783, 3.831817, 19.188831], [9.104147, 6.685722, 19.191925], [5.851414, 2.917528, 0.010574], [7.616285, 5.247906, 21.27878], [4.691691, -0.576242, 21.271041], [8.760929, 5.828033, 0.018408], [5.836336, 0.003885, 0.010669], [7.352841, 4.358038, 2.098411], [4.348474, -1.433931, 2.097524], [4.374321, 1.419974, 2.100617], [7.309692, -1.450949, 2.000107], [4.410671, 7.336095, 2.084407], [8.759055, 5.90411, 4.081267], [5.917769, 0.018241, 4.082037], [11.626137, 5.830146, 4.07922], [5.862116, 5.779556, 4.081498], [2.935887, 0.008359, 4.441743], [8.518966, 4.905513, 14.716188], [5.017655, 0.329852, 14.715649], [7.260473, -1.507954, 14.715418], [9.598518, -3.169032, 14.71337], [6.139389, 6.702547, 15.075893], [10.514018, 5.245711, 12.634258], [7.063145, 0.572632, 12.732562], [6.443167, 4.710195, 12.734768], [2.922576, -0.044512, 12.718558], [5.218513, -1.740134, 12.731675], [6.72631, 2.625896, 10.644724], [6.145001, 6.700009, 10.63689], [8.462433, 4.965857, 10.64482], [4.990188, 0.285934, 10.644629], [7.307619, -1.448218, 10.652558], [2.938603, 0.00608, 8.655191], [5.317788, -1.757035, 8.557774], [10.530045, 5.296304, 8.570891], [7.009453, 0.541597, 8.554681], [6.389475, 4.67916, 8.556887], [4.933654, 0.346279, 6.573261], [7.313232, -1.450756, 6.213555], [3.854103, 8.420824, 6.576078], [6.192147, 6.759746, 6.574031], [8.434966, 4.92194, 6.5738]]}}, {"cell": "Σ5(100) twist boundary with one Rh", "site": "in place of one Au, 0.0 Å from site 3, 12 neighbours at 2.83–3.07 Å and the next at 4.03", "energy_from_the_grain_eV": 0.046, "k_mesh": [4, 4, 2], "energy_eV": -1309598.2904875646, "stress_GPa": [[2.2043, -0.0655, 0.0209], [-0.0655, 2.1192, 0.0584], [0.0209, 0.0584, 0.5165]], "total_site_moment_bohr_magnetons": 0.0, "start_made_by": "relaxation in the learned potential PET-OMat", "start_angstrom": {"symbols": ["Au", "Au", "Au", "Au", "Au", "Au", "Au", "Au", "Au", "Au", "Au", "Au", "Au", "Au", "Au", "Au", "Au", "Au", "Au", "Au", "Au", "Au", "Au", "Au", "Au", "Au", "Au", "Au", "Au", "Au", "Au", "Au", "Au", "Au", "Au", "Au", "Au", "Au", "Au", "Au", "Au", "Au", "Au", "Au", "Au", "Au", "Au", "Au", "Au", "Au", "Au", "Au", "Au", "Au", "Au", "Au", "Au", "Au", "Au", "Au", "Au", "Au", "Au", "Au", "Au", "Au", "Au", "Au", "Au", "Rh", "Au", "Au", "Au", "Au", "Au", "Au", "Au", "Au", "Au", "Au", "Au", "Au", "Au", "Au", "Au", "Au", "Au", "Au", "Au", "Au", "Au", "Au", "Au", "Au", "Au", "Au", "Au", "Au", "Au", "Au"], "cell": [[8.748961, -2.91632, 0.0], [2.91632, 8.748961, 0.0], [1.749792, -0.583264, 21.268301]], "positions": [[10.534697, 2.286923, 17.233085], [4.688684, 2.335037, 16.858111], [4.684697, 5.317436, 17.217521], [7.664573, 2.350938, 17.226312], [10.478878, -0.571489, 17.237135], [11.950061, 3.837667, 19.204272], [6.142718, 3.76947, 19.221076], [9.076755, 0.88944, 19.308692], [3.266814, 0.932634, 19.203906], [3.295534, 3.802061, 19.229982], [0.056566, 0.011437, 0.052713], [10.561084, -0.570807, 21.304426], [10.554942, 2.361143, 21.285598], [2.952061, 2.933372, 0.037426], [2.962034, 5.876313, 0.031943], [1.563757, 1.409553, 2.107175], [10.211276, 1.485288, 2.108703], [10.265777, 4.354949, 2.095322], [4.413266, 4.440256, 2.011831], [7.359225, 1.528154, 2.094059], [2.95796, 3.009584, 4.084538], [3.039034, 5.908944, 4.077024], [5.828041, 2.976309, 4.072213], [8.812446, -0.052193, 4.072657], [8.780954, 2.927999, 4.435127], [2.667996, 1.980264, 14.729263], [10.833118, 3.239437, 14.72338], [4.333526, 4.321055, 14.730446], [6.678565, 2.655667, 14.723981], [9.054617, 0.870718, 15.094072], [4.666164, 2.323963, 12.642035], [4.128438, 6.392488, 12.736282], [9.340576, -1.133941, 12.739739], [8.740866, 2.863873, 12.720141], [11.035671, 1.162635, 12.742636], [9.62003, -3.225133, 10.641596], [9.042417, 0.851063, 10.635844], [2.608312, 2.030918, 10.650669], [10.79937, 3.185214, 10.646927], [4.370837, 4.367445, 10.653332], [8.746742, 2.905358, 8.651337], [2.377057, 4.042441, 8.557205], [4.666393, 2.354835, 8.566752], [4.063263, 6.348314, 8.557696], [9.281789, -1.178159, 8.548449], [10.742983, 3.219561, 6.566166], [4.389333, 4.376726, 6.212146], [6.7356, 2.554276, 6.574058], [9.073651, 0.908864, 6.577999], [2.562461, 1.976076, 6.54516], [4.710087, -0.634831, 17.218555], [10.516268, 5.25178, 16.860341], [7.616835, -0.524104, 17.225997], [1.833243, -0.553908, 17.217191], [7.550298, 5.250987, 17.21883], [6.117714, 0.907794, 19.215715], [9.076657, -2.065388, 19.246906], [6.158602, 6.724706, 19.284111], [9.084021, 3.856371, 19.21828], [9.126928, 6.707212, 19.203648], [5.880951, 2.958124, 0.026728], [7.63214, 5.295885, 21.312466], [4.699981, -0.566971, 21.289644], [8.777945, 5.8547, 0.035354], [5.853974, 0.031958, 0.025896], [7.411621, 4.388205, 2.109433], [4.335976, -1.375552, 2.113334], [4.418152, 1.483294, 2.096935], [7.304654, -1.420525, 2.010956], [4.422613, 7.32769, 2.048496], [8.794262, 5.929433, 4.083232], [5.93924, 0.06213, 4.092077], [11.68614, 5.838548, 4.035175], [5.86842, 5.840244, 4.043664], [2.913745, -0.02079, 4.390691], [8.506689, 4.903202, 14.719189], [5.003027, 0.330661, 14.716707], [7.246185, -1.501893, 14.731222], [9.581368, -3.179249, 14.723], [6.133725, 6.707643, 15.085412], [10.499404, 5.241087, 12.639532], [7.047113, 0.564378, 12.731076], [6.426934, 4.701338, 12.739035], [2.904075, -0.054699, 12.724375], [5.206545, -1.748479, 12.734999], [6.705836, 2.609456, 10.644765], [6.124126, 6.686348, 10.637515], [8.443621, 4.952944, 10.643889], [4.966739, 0.268691, 10.644441], [7.289402, -1.462977, 10.645107], [2.912244, -0.008801, 8.649613], [5.29609, -1.781717, 8.548795], [10.500833, 5.271906, 8.557253], [6.976718, 0.519074, 8.549256], [6.369766, 4.652788, 8.556906], [4.886224, 0.313537, 6.559554], [7.31856, -1.467946, 6.191892], [3.822349, 8.382624, 6.569892], [6.158029, 6.730704, 6.58133], [8.40267, 4.899793, 6.551782]]}, "relaxed_by_dft_angstrom": {"symbols": ["Au", "Au", "Au", "Au", "Au", "Au", "Au", "Au", "Au", "Au", "Au", "Au", "Au", "Au", "Au", "Au", "Au", "Au", "Au", "Au", "Au", "Au", "Au", "Au", "Au", "Au", "Au", "Au", "Au", "Au", "Au", "Au", "Au", "Au", "Au", "Au", "Au", "Au", "Au", "Au", "Au", "Au", "Au", "Au", "Au", "Au", "Au", "Au", "Au", "Au", "Au", "Au", "Au", "Au", "Au", "Au", "Au", "Au", "Au", "Au", "Au", "Au", "Au", "Au", "Au", "Au", "Au", "Au", "Au", "Rh", "Au", "Au", "Au", "Au", "Au", "Au", "Au", "Au", "Au", "Au", "Au", "Au", "Au", "Au", "Au", "Au", "Au", "Au", "Au", "Au", "Au", "Au", "Au", "Au", "Au", "Au", "Au", "Au", "Au", "Au"], "cell": [[8.748961, -2.91632, 0.0], [2.91632, 8.748961, 0.0], [1.749792, -0.583264, 21.268301]], "positions": [[10.534697, 2.286923, 17.233085], [4.688684, 2.335037, 16.858111], [4.684697, 5.317436, 17.217521], [7.664573, 2.350938, 17.226312], [10.478878, -0.571489, 17.237135], [11.950061, 3.837667, 19.204272], [6.142718, 3.76947, 19.221076], [9.076755, 0.88944, 19.308692], [3.266814, 0.932634, 19.203906], [3.295534, 3.802061, 19.229982], [0.056566, 0.011437, 0.052713], [10.561084, -0.570807, 21.304426], [10.554942, 2.361143, 21.285598], [2.952061, 2.933372, 0.037426], [2.962034, 5.876313, 0.031943], [1.563757, 1.409553, 2.107175], [10.211276, 1.485288, 2.108703], [10.265777, 4.354949, 2.095322], [4.413266, 4.440256, 2.011831], [7.359225, 1.528154, 2.094059], [2.95796, 3.009584, 4.084538], [3.039034, 5.908944, 4.077024], [5.828041, 2.976309, 4.072213], [8.812446, -0.052193, 4.072657], [8.780954, 2.927999, 4.435127], [2.667996, 1.980264, 14.729263], [10.833118, 3.239437, 14.72338], [4.333526, 4.321055, 14.730446], [6.678565, 2.655667, 14.723981], [9.054617, 0.870718, 15.094072], [4.666164, 2.323963, 12.642035], [4.128438, 6.392488, 12.736282], [9.340576, -1.133941, 12.739739], [8.740866, 2.863873, 12.720141], [11.035671, 1.162635, 12.742636], [9.62003, -3.225133, 10.641596], [9.042417, 0.851063, 10.635844], [2.608312, 2.030918, 10.650669], [10.79937, 3.185214, 10.646927], [4.370837, 4.367445, 10.653332], [8.746742, 2.905358, 8.651337], [2.377057, 4.042441, 8.557205], [4.666393, 2.354835, 8.566752], [4.063263, 6.348314, 8.557696], [9.281789, -1.178159, 8.548449], [10.742983, 3.219561, 6.566166], [4.389333, 4.376726, 6.212146], [6.7356, 2.554276, 6.574058], [9.073651, 0.908864, 6.577999], [2.562461, 1.976076, 6.54516], [4.710087, -0.634831, 17.218555], [10.516268, 5.25178, 16.860341], [7.616835, -0.524104, 17.225997], [1.833243, -0.553908, 17.217191], [7.550298, 5.250987, 17.21883], [6.117714, 0.907794, 19.215715], [9.076657, -2.065388, 19.246906], [6.158602, 6.724706, 19.284111], [9.084021, 3.856371, 19.21828], [9.126928, 6.707212, 19.203648], [5.880951, 2.958124, 0.026728], [7.63214, 5.295885, 21.312466], [4.699981, -0.566971, 21.289644], [8.777945, 5.8547, 0.035354], [5.853974, 0.031958, 0.025896], [7.411621, 4.388205, 2.109433], [4.335976, -1.375552, 2.113334], [4.418152, 1.483294, 2.096935], [7.304654, -1.420525, 2.010956], [4.422613, 7.32769, 2.048496], [8.794262, 5.929433, 4.083232], [5.93924, 0.06213, 4.092077], [11.68614, 5.838548, 4.035175], [5.86842, 5.840244, 4.043664], [2.913745, -0.02079, 4.390691], [8.506689, 4.903202, 14.719189], [5.003027, 0.330661, 14.716707], [7.246185, -1.501893, 14.731222], [9.581368, -3.179249, 14.723], [6.133725, 6.707643, 15.085412], [10.499404, 5.241087, 12.639532], [7.047113, 0.564378, 12.731076], [6.426934, 4.701338, 12.739035], [2.904075, -0.054699, 12.724375], [5.206545, -1.748479, 12.734999], [6.705836, 2.609456, 10.644765], [6.124126, 6.686348, 10.637515], [8.443621, 4.952944, 10.643889], [4.966739, 0.268691, 10.644441], [7.289402, -1.462977, 10.645107], [2.912244, -0.008801, 8.649613], [5.29609, -1.781717, 8.548795], [10.500833, 5.271906, 8.557253], [6.976718, 0.519074, 8.549256], [6.369766, 4.652788, 8.556906], [4.886224, 0.313537, 6.559554], [7.31856, -1.467946, 6.191892], [3.822349, 8.382624, 6.569892], [6.158029, 6.730704, 6.58133], [8.40267, 4.899793, 6.551782]]}}, {"cell": "Σ5(100) twist boundary with one Rh", "site": "in place of one Au, 0.0 Å from site 5, 12 neighbours at 2.83–2.90 Å and the next at 4.07", "energy_from_the_grain_eV": 0.05, "k_mesh": [4, 4, 2], "energy_eV": -1309598.2866117903, "stress_GPa": [[2.2524, -0.0468, -0.0144], [-0.0468, 2.1375, 0.0143], [-0.0144, 0.0143, 0.4874]], "total_site_moment_bohr_magnetons": 0.0, "start_made_by": "relaxation in the learned potential PET-OMat", "start_angstrom": {"symbols": ["Au", "Au", "Au", "Au", "Au", "Au", "Au", "Au", "Au", "Au", "Au", "Au", "Au", "Au", "Au", "Au", "Au", "Au", "Au", "Au", "Au", "Au", "Au", "Au", "Au", "Au", "Au", "Au", "Au", "Au", "Au", "Au", "Au", "Au", "Au", "Au", "Au", "Au", "Au", "Au", "Au", "Au", "Au", "Au", "Au", "Au", "Au", "Au", "Au", "Au", "Au", "Au", "Au", "Au", "Au", "Au", "Au", "Au", "Au", "Au", "Au", "Au", "Au", "Au", "Au", "Au", "Au", "Au", "Au", "Au", "Au", "Au", "Au", "Au", "Au", "Au", "Au", "Au", "Au", "Au", "Rh", "Au", "Au", "Au", "Au", "Au", "Au", "Au", "Au", "Au", "Au", "Au", "Au", "Au", "Au", "Au", "Au", "Au", "Au", "Au"], "cell": [[8.748961, -2.91632, 0.0], [2.91632, 8.748961, 0.0], [1.749792, -0.583264, 21.268301]], "positions": [[10.550885, 2.258452, 17.187144], [4.684466, 2.330197, 16.841776], [4.689432, 5.307573, 17.203068], [7.667605, 2.327438, 17.202787], [10.452773, -0.592683, 17.20334], [11.94506, 3.811604, 19.182085], [6.135999, 3.743356, 19.205094], [9.066464, 0.87115, 19.284676], [3.250217, 0.916339, 19.187571], [3.282008, 3.770196, 19.191048], [0.023891, 0.004409, 0.008658], [10.536787, -0.582838, 21.278099], [10.533925, 2.341142, 21.270448], [2.935176, 2.910618, 0.023731], [2.929281, 5.836222, 0.009539], [1.524061, 1.444164, 2.102795], [10.185163, 1.48351, 2.103603], [10.215227, 4.338735, 2.100343], [4.399856, 4.38186, 2.007073], [7.329354, 1.501653, 2.088149], [2.928846, 2.987242, 4.093561], [3.003904, 5.852374, 4.08881], [5.798571, 2.914017, 4.089667], [8.778908, -0.047842, 4.090722], [8.765297, 2.925189, 4.454414], [2.679875, 1.943678, 14.714974], [10.786109, 3.275066, 14.691136], [4.283313, 4.336632, 14.716783], [6.683343, 2.726703, 14.716862], [9.05573, 0.873009, 15.069248], [4.679797, 2.337644, 12.654547], [4.070382, 6.425181, 12.71669], [9.344554, -1.188569, 12.715859], [8.760943, 2.95453, 12.697269], [10.996721, 1.140826, 12.753658], [9.624212, -3.214106, 10.669372], [9.05689, 0.874725, 10.649901], [2.631011, 2.038654, 10.671115], [10.805096, 3.229893, 10.668492], [4.367661, 4.391438, 10.675959], [8.76592, 2.935412, 8.668341], [2.38597, 4.083562, 8.587864], [4.691944, 2.390337, 8.595999], [4.082887, 6.376548, 8.568742], [9.309024, -1.155372, 8.575491], [10.760928, 3.255861, 6.579896], [4.39337, 4.385915, 6.229052], [6.759592, 2.597021, 6.598118], [9.096325, 0.925683, 6.591593], [2.604453, 2.015322, 6.595078], [4.693573, -0.657445, 17.200656], [10.516085, 5.24518, 16.872911], [7.581815, -0.526176, 17.193706], [1.834832, -0.562445, 17.190387], [7.536089, 5.214814, 17.191166], [6.102589, 0.889459, 19.190633], [9.044974, -2.081051, 19.196955], [6.149687, 6.703115, 19.284473], [9.08959, 3.823041, 19.178937], [9.104549, 6.679553, 19.183814], [5.859664, 2.915299, 0.011195], [7.624937, 5.243845, 21.277197], [4.696444, -0.578765, 21.273008], [8.766927, 5.826988, 0.014238], [5.83882, 0.001749, 0.007492], [7.359642, 4.356525, 2.103476], [4.351848, -1.435633, 2.102343], [4.379213, 1.419425, 2.108483], [7.311626, -1.448197, 2.003852], [4.416437, 7.334793, 2.088135], [8.766432, 5.90161, 4.085751], [5.915966, 0.0181, 4.095577], [11.633485, 5.833958, 4.082764], [5.867945, 5.77922, 4.094159], [2.938613, 0.012074, 4.456825], [8.530388, 4.974325, 14.688352], [5.067617, 0.336913, 14.7169], [7.310296, -1.515009, 14.691231], [9.572487, -3.215499, 14.691282], [6.136819, 6.709861, 15.070356], [10.508453, 5.256066, 12.626996], [7.109667, 0.628185, 12.752605], [6.392456, 4.767866, 12.75643], [2.964567, -0.086829, 12.741562], [5.287649, -1.740427, 12.710863], [6.718815, 2.654816, 10.667164], [6.140511, 6.707957, 10.649849], [8.479317, 4.98746, 10.66608], [5.00353, 0.295919, 10.665364], [7.31835, -1.45935, 10.673956], [2.934646, 0.007634, 8.677545], [5.322211, -1.747424, 8.571076], [10.529745, 5.302711, 8.559385], [7.011126, 0.548852, 8.584389], [6.392947, 4.692007, 8.58753], [4.935023, 0.351391, 6.593422], [7.313158, -1.447854, 6.221893], [3.856932, 8.423989, 6.583731], [6.187202, 6.762528, 6.590672], [8.425415, 4.926996, 6.581341]]}, "relaxed_by_dft_angstrom": {"symbols": ["Au", "Au", "Au", "Au", "Au", "Au", "Au", "Au", "Au", "Au", "Au", "Au", "Au", "Au", "Au", "Au", "Au", "Au", "Au", "Au", "Au", "Au", "Au", "Au", "Au", "Au", "Au", "Au", "Au", "Au", "Au", "Au", "Au", "Au", "Au", "Au", "Au", "Au", "Au", "Au", "Au", "Au", "Au", "Au", "Au", "Au", "Au", "Au", "Au", "Au", "Au", "Au", "Au", "Au", "Au", "Au", "Au", "Au", "Au", "Au", "Au", "Au", "Au", "Au", "Au", "Au", "Au", "Au", "Au", "Au", "Au", "Au", "Au", "Au", "Au", "Au", "Au", "Au", "Au", "Au", "Rh", "Au", "Au", "Au", "Au", "Au", "Au", "Au", "Au", "Au", "Au", "Au", "Au", "Au", "Au", "Au", "Au", "Au", "Au", "Au"], "cell": [[8.748961, -2.91632, 0.0], [2.91632, 8.748961, 0.0], [1.749792, -0.583264, 21.268301]], "positions": [[10.550885, 2.258452, 17.187144], [4.684466, 2.330197, 16.841776], [4.689432, 5.307573, 17.203068], [7.667605, 2.327438, 17.202787], [10.452773, -0.592683, 17.20334], [11.94506, 3.811604, 19.182085], [6.135999, 3.743356, 19.205094], [9.066464, 0.87115, 19.284676], [3.250217, 0.916339, 19.187571], [3.282008, 3.770196, 19.191048], [0.023891, 0.004409, 0.008658], [10.536787, -0.582838, 21.278099], [10.533925, 2.341142, 21.270448], [2.935176, 2.910618, 0.023731], [2.929281, 5.836222, 0.009539], [1.524061, 1.444164, 2.102795], [10.185163, 1.48351, 2.103603], [10.215227, 4.338735, 2.100343], [4.399856, 4.38186, 2.007073], [7.329354, 1.501653, 2.088149], [2.928846, 2.987242, 4.093561], [3.003904, 5.852374, 4.08881], [5.798571, 2.914017, 4.089667], [8.778908, -0.047842, 4.090722], [8.765297, 2.925189, 4.454414], [2.679875, 1.943678, 14.714974], [10.786109, 3.275066, 14.691136], [4.283313, 4.336632, 14.716783], [6.683343, 2.726703, 14.716862], [9.05573, 0.873009, 15.069248], [4.679797, 2.337644, 12.654547], [4.070382, 6.425181, 12.71669], [9.344554, -1.188569, 12.715859], [8.760943, 2.95453, 12.697269], [10.996721, 1.140826, 12.753658], [9.624212, -3.214106, 10.669372], [9.05689, 0.874725, 10.649901], [2.631011, 2.038654, 10.671115], [10.805096, 3.229893, 10.668492], [4.367661, 4.391438, 10.675959], [8.76592, 2.935412, 8.668341], [2.38597, 4.083562, 8.587864], [4.691944, 2.390337, 8.595999], [4.082887, 6.376548, 8.568742], [9.309024, -1.155372, 8.575491], [10.760928, 3.255861, 6.579896], [4.39337, 4.385915, 6.229052], [6.759592, 2.597021, 6.598118], [9.096325, 0.925683, 6.591593], [2.604453, 2.015322, 6.595078], [4.693573, -0.657445, 17.200656], [10.516085, 5.24518, 16.872911], [7.581815, -0.526176, 17.193706], [1.834832, -0.562445, 17.190387], [7.536089, 5.214814, 17.191166], [6.102589, 0.889459, 19.190633], [9.044974, -2.081051, 19.196955], [6.149687, 6.703115, 19.284473], [9.08959, 3.823041, 19.178937], [9.104549, 6.679553, 19.183814], [5.859664, 2.915299, 0.011195], [7.624937, 5.243845, 21.277197], [4.696444, -0.578765, 21.273008], [8.766927, 5.826988, 0.014238], [5.83882, 0.001749, 0.007492], [7.359642, 4.356525, 2.103476], [4.351848, -1.435633, 2.102343], [4.379213, 1.419425, 2.108483], [7.311626, -1.448197, 2.003852], [4.416437, 7.334793, 2.088135], [8.766432, 5.90161, 4.085751], [5.915966, 0.0181, 4.095577], [11.633485, 5.833958, 4.082764], [5.867945, 5.77922, 4.094159], [2.938613, 0.012074, 4.456825], [8.530388, 4.974325, 14.688352], [5.067617, 0.336913, 14.7169], [7.310296, -1.515009, 14.691231], [9.572487, -3.215499, 14.691282], [6.136819, 6.709861, 15.070356], [10.508453, 5.256066, 12.626996], [7.109667, 0.628185, 12.752605], [6.392456, 4.767866, 12.75643], [2.964567, -0.086829, 12.741562], [5.287649, -1.740427, 12.710863], [6.718815, 2.654816, 10.667164], [6.140511, 6.707957, 10.649849], [8.479317, 4.98746, 10.66608], [5.00353, 0.295919, 10.665364], [7.31835, -1.45935, 10.673956], [2.934646, 0.007634, 8.677545], [5.322211, -1.747424, 8.571076], [10.529745, 5.302711, 8.559385], [7.011126, 0.548852, 8.584389], [6.392947, 4.692007, 8.58753], [4.935023, 0.351391, 6.593422], [7.313158, -1.447854, 6.221893], [3.856932, 8.423989, 6.583731], [6.187202, 6.762528, 6.590672], [8.425415, 4.926996, 6.581341]]}}, {"cell": "Σ5(100) twist boundary with one Rh", "site": "in place of one Au, 0.1 Å from site 1, with like sites only 2.70 Å apart, 10 neighbours at 2.66–2.93 Å and the next at 3.84", "energy_from_the_grain_eV": 0.247, "k_mesh": [4, 4, 2], "energy_eV": -1309598.0886202964, "stress_GPa": [[2.164, -0.0335, 0.0191], [-0.0335, 2.0688, -0.0848], [0.0191, -0.0848, 0.5319]], "total_site_moment_bohr_magnetons": 0.0, "start_made_by": "relaxation in the learned potential PET-OMat", "start_angstrom": {"symbols": ["Au", "Au", "Au", "Au", "Au", "Au", "Au", "Au", "Au", "Au", "Au", "Au", "Au", "Au", "Au", "Au", "Au", "Au", "Au", "Au", "Rh", "Au", "Au", "Au", "Au", "Au", "Au", "Au", "Au", "Au", "Au", "Au", "Au", "Au", "Au", "Au", "Au", "Au", "Au", "Au", "Au", "Au", "Au", "Au", "Au", "Au", "Au", "Au", "Au", "Au", "Au", "Au", "Au", "Au", "Au", "Au", "Au", "Au", "Au", "Au", "Au", "Au", "Au", "Au", "Au", "Au", "Au", "Au", "Au", "Au", "Au", "Au", "Au", "Au", "Au", "Au", "Au", "Au", "Au", "Au", "Au", "Au", "Au", "Au", "Au", "Au", "Au", "Au", "Au", "Au", "Au", "Au", "Au", "Au", "Au", "Au", "Au", "Au", "Au", "Au"], "cell": [[8.748961, -2.91632, 0.0], [2.91632, 8.748961, 0.0], [1.749792, -0.583264, 21.268301]], "positions": [[10.542677, 2.243497, 17.212159], [4.685922, 2.321742, 16.852654], [4.689545, 5.281719, 17.226826], [7.664863, 2.306753, 17.21935], [10.458742, -0.631645, 17.220095], [11.943742, 3.77486, 19.21802], [6.144636, 3.71277, 19.214898], [9.080132, 0.837253, 19.307177], [3.263593, 0.871421, 19.199161], [3.284, 3.728718, 19.195566], [0.042933, -0.047932, 0.046599], [10.563325, -0.63741, 21.297323], [10.550904, 2.280432, 21.3033], [2.955599, 2.859803, 0.019189], [2.941601, 5.782606, 0.015012], [1.559081, 1.372153, 2.123545], [10.225793, 1.381666, 2.123452], [10.222497, 4.26459, 2.100172], [4.419894, 4.331757, 2.008755], [7.391338, 1.449652, 2.138228], [3.016503, 2.9013, 3.979817], [2.971642, 5.707737, 4.079418], [5.794601, 2.862129, 4.091963], [8.929917, -0.171288, 4.166119], [8.737938, 2.925741, 4.432184], [2.680882, 2.02866, 14.714046], [10.835082, 3.274346, 14.72614], [4.337067, 4.355607, 14.71609], [6.683163, 2.696901, 14.725411], [9.053376, 0.879642, 15.085883], [4.672627, 2.366386, 12.635484], [4.133796, 6.447998, 12.737592], [9.34879, -1.080432, 12.735953], [8.743145, 2.915243, 12.713703], [11.039579, 1.223395, 12.729273], [9.629463, -3.150411, 10.642566], [9.040964, 0.92519, 10.631356], [2.608849, 2.11327, 10.639001], [10.807304, 3.256787, 10.635254], [4.36723, 4.433487, 10.648081], [8.757037, 2.986379, 8.653624], [2.379138, 4.14876, 8.518295], [4.639942, 2.433986, 8.553586], [4.065701, 6.432585, 8.546081], [9.301386, -1.069389, 8.556318], [10.751864, 3.375088, 6.534129], [4.331255, 4.341913, 6.158665], [6.728728, 2.671731, 6.607327], [9.053351, 1.032459, 6.569838], [2.511209, 2.101705, 6.462483], [4.706852, -0.67587, 17.208819], [10.515091, 5.238043, 16.855317], [7.606797, -0.556604, 17.228233], [1.82009, -0.608375, 17.226352], [7.547428, 5.203919, 17.220119], [6.120509, 0.854128, 19.208785], [9.061043, -2.113342, 19.238957], [6.160264, 6.67512, 19.303139], [9.096508, 3.791123, 19.206994], [9.122471, 6.651161, 19.204702], [5.879767, 2.869856, 0.030027], [7.640046, 5.204667, 21.293155], [4.720407, -0.623604, 21.286774], [8.783069, 5.790928, 0.041662], [5.866765, -0.032765, 0.056387], [7.361029, 4.315153, 2.113188], [4.372845, -1.469122, 2.120235], [4.414935, 1.376547, 2.125967], [7.360446, -1.486537, 2.039488], [4.430002, 7.262754, 2.107395], [8.778942, 5.868384, 4.073588], [6.005019, -0.030181, 4.11389], [11.61698, 5.697567, 4.093966], [5.877397, 5.755997, 4.106596], [2.936354, 0.037321, 4.415697], [8.511882, 4.946733, 14.71099], [5.006464, 0.356731, 14.725281], [7.254905, -1.475179, 14.71386], [9.598102, -3.135246, 14.727888], [6.134882, 6.713646, 15.086935], [10.508199, 5.28495, 12.635023], [7.048795, 0.616054, 12.731652], [6.430184, 4.747529, 12.734934], [2.911255, -0.002437, 12.718175], [5.207941, -1.695879, 12.727586], [6.704752, 2.676885, 10.636138], [6.123395, 6.756329, 10.636499], [8.444114, 5.024793, 10.640421], [4.970475, 0.340235, 10.636304], [7.29292, -1.395205, 10.645039], [2.920684, 0.086943, 8.639227], [5.279976, -1.681159, 8.543504], [10.504639, 5.365542, 8.570015], [6.973413, 0.593845, 8.540198], [6.349276, 4.743033, 8.569137], [4.885682, 0.441329, 6.52974], [7.298103, -1.443497, 6.237246], [3.84804, 8.505712, 6.599917], [6.147156, 6.81844, 6.56947], [8.381709, 4.984057, 6.586565]]}, "relaxed_by_dft_angstrom": {"symbols": ["Au", "Au", "Au", "Au", "Au", "Au", "Au", "Au", "Au", "Au", "Au", "Au", "Au", "Au", "Au", "Au", "Au", "Au", "Au", "Au", "Rh", "Au", "Au", "Au", "Au", "Au", "Au", "Au", "Au", "Au", "Au", "Au", "Au", "Au", "Au", "Au", "Au", "Au", "Au", "Au", "Au", "Au", "Au", "Au", "Au", "Au", "Au", "Au", "Au", "Au", "Au", "Au", "Au", "Au", "Au", "Au", "Au", "Au", "Au", "Au", "Au", "Au", "Au", "Au", "Au", "Au", "Au", "Au", "Au", "Au", "Au", "Au", "Au", "Au", "Au", "Au", "Au", "Au", "Au", "Au", "Au", "Au", "Au", "Au", "Au", "Au", "Au", "Au", "Au", "Au", "Au", "Au", "Au", "Au", "Au", "Au", "Au", "Au", "Au", "Au"], "cell": [[8.748961, -2.91632, 0.0], [2.91632, 8.748961, 0.0], [1.749792, -0.583264, 21.268301]], "positions": [[10.54546, 2.243153, 17.207791], [4.691481, 2.322704, 16.854248], [4.692926, 5.282744, 17.227029], [7.670187, 2.311038, 17.217576], [10.460698, -0.633437, 17.218531], [11.945514, 3.771603, 19.213479], [6.146156, 3.7091, 19.213427], [9.077792, 0.836069, 19.301754], [3.267297, 0.873413, 19.194766], [3.283331, 3.730538, 19.19605], [0.044536, -0.044584, 0.038363], [10.55618, -0.636913, 21.290903], [10.545735, 2.281476, 21.29516], [2.953644, 2.861719, 0.017188], [2.943361, 5.784355, 0.01832], [1.561252, 1.386692, 2.125732], [10.222783, 1.393605, 2.113002], [10.220949, 4.264537, 2.100831], [4.418532, 4.330965, 2.012849], [7.378332, 1.45684, 2.138015], [2.988633, 2.933814, 3.999073], [2.989674, 5.728284, 4.080359], [5.768851, 2.861556, 4.101196], [8.908133, -0.146889, 4.148889], [8.742233, 2.909227, 4.429129], [2.685253, 2.029398, 14.714828], [10.834212, 3.279358, 14.722174], [4.331658, 4.359337, 14.718239], [6.681646, 2.700385, 14.725159], [9.056407, 0.883125, 15.084192], [4.674459, 2.372634, 12.638941], [4.130622, 6.450892, 12.735972], [9.347383, -1.078153, 12.738233], [8.738159, 2.920269, 12.71291], [11.035096, 1.225048, 12.731367], [9.628157, -3.15116, 10.641437], [9.040308, 0.923378, 10.635065], [2.612509, 2.112447, 10.644632], [10.800505, 3.256222, 10.633797], [4.364683, 4.43645, 10.651715], [8.75222, 2.980894, 8.65223], [2.377901, 4.134447, 8.525771], [4.647317, 2.438035, 8.548695], [4.064125, 6.425708, 8.550417], [9.298832, -1.081775, 8.557731], [10.747458, 3.348903, 6.539448], [4.333301, 4.347127, 6.16906], [6.740842, 2.657219, 6.598066], [9.061853, 1.01098, 6.575256], [2.524708, 2.077162, 6.469569], [4.713316, -0.677623, 17.207026], [10.518925, 5.240647, 16.851224], [7.611099, -0.552722, 17.223522], [1.829347, -0.608783, 17.223813], [7.550173, 5.205779, 17.220758], [6.123192, 0.85048, 19.207293], [9.058938, -2.121187, 19.226687], [6.162723, 6.670776, 19.303619], [9.098927, 3.79482, 19.20414], [9.124133, 6.652821, 19.206089], [5.876385, 2.868489, 0.032242], [7.63935, 5.200526, 21.29629], [4.717728, -0.623367, 21.287546], [8.783074, 5.790287, 0.039258], [5.864161, -0.030077, 0.05416], [7.363751, 4.312249, 2.118241], [4.373227, -1.468131, 2.119201], [4.396126, 1.380627, 2.136409], [7.357595, -1.48878, 2.029529], [4.430539, 7.272669, 2.106937], [8.785924, 5.867739, 4.075938], [5.999369, -0.032571, 4.110898], [11.624171, 5.719684, 4.086342], [5.888571, 5.75411, 4.10675], [2.946578, 0.03759, 4.417815], [8.510758, 4.946801, 14.709686], [5.006973, 0.35966, 14.72406], [7.251654, -1.475601, 14.713805], [9.600018, -3.130982, 14.72832], [6.136247, 6.71712, 15.086065], [10.507833, 5.288242, 12.632478], [7.048233, 0.617018, 12.733954], [6.425651, 4.754157, 12.73582], [2.908701, 0.002085, 12.719393], [5.204733, -1.694454, 12.727973], [6.701522, 2.679929, 10.637638], [6.122592, 6.760236, 10.635212], [8.441073, 5.023847, 10.63947], [4.967734, 0.344167, 10.639506], [7.289684, -1.396522, 10.649871], [2.920007, 0.085614, 8.639394], [5.284059, -1.687096, 8.550001], [10.50632, 5.358602, 8.565542], [6.977068, 0.594044, 8.552033], [6.349513, 4.739702, 8.566289], [4.899701, 0.421753, 6.542285], [7.302736, -1.442365, 6.240487], [3.847215, 8.482793, 6.592391], [6.152475, 6.812218, 6.573331], [8.387236, 4.974806, 6.583045]]}}, {"cell": "Σ5(100) twist boundary with one Rh", "site": "interstitial, 11 neighbours at 2.64–3.02 Å and the next at 3.99", "energy_from_the_grain_eV": 0.748, "k_mesh": [4, 4, 2], "energy_eV": -1322761.0448419931, "stress_GPa": [[0.0413, 0.1148, -0.122], [0.1148, 0.1301, 0.2844], [-0.122, 0.2844, -0.9468]], "total_site_moment_bohr_magnetons": 0.0, "start_made_by": "relaxation in the learned potential PET-OMat", "start_angstrom": {"symbols": ["Au", "Au", "Au", "Au", "Au", "Au", "Au", "Au", "Au", "Au", "Au", "Au", "Au", "Au", "Au", "Au", "Au", "Au", "Au", "Au", "Au", "Au", "Au", "Au", "Au", "Au", "Au", "Au", "Au", "Au", "Au", "Au", "Au", "Au", "Au", "Au", "Au", "Au", "Au", "Au", "Au", "Au", "Au", "Au", "Au", "Au", "Au", "Au", "Au", "Au", "Au", "Au", "Au", "Au", "Au", "Au", "Au", "Au", "Au", "Au", "Au", "Au", "Au", "Au", "Au", "Au", "Au", "Au", "Au", "Au", "Au", "Au", "Au", "Au", "Au", "Au", "Au", "Au", "Au", "Au", "Au", "Au", "Au", "Au", "Au", "Au", "Au", "Au", "Au", "Au", "Au", "Au", "Au", "Au", "Au", "Au", "Au", "Au", "Au", "Au", "Rh"], "cell": [[8.748961, -2.91632, 0.0], [2.91632, 8.748961, 0.0], [1.749792, -0.583264, 21.268301]], "positions": [[10.619034, 2.035871, 17.0702], [4.720484, 2.259952, 17.095833], [4.780731, 5.092926, 17.322207], [7.602196, 2.128031, 17.297348], [10.621161, -0.846776, 17.27197], [11.989048, 3.649739, 19.198681], [6.227896, 3.613223, 19.315437], [9.159286, 0.712889, 19.257433], [3.355055, 0.704009, 19.278389], [3.304227, 3.630196, 19.248495], [0.089671, -0.140241, 0.031185], [10.607718, -0.723609, 21.300637], [10.585616, 2.205609, 21.273973], [2.998096, 2.777442, 0.060626], [2.989846, 5.715817, 0.026163], [1.572431, 1.326027, 2.129796], [10.23168, 1.369943, 2.093688], [10.279009, 4.224509, 2.087396], [4.459832, 4.28732, 2.008718], [7.39547, 1.382233, 2.103064], [2.983313, 2.914331, 4.06286], [3.049336, 5.74989, 4.063328], [5.813921, 2.804915, 4.068427], [8.842376, -0.146757, 4.116904], [8.781813, 2.878323, 4.404966], [1.911226, 2.451776, 14.579638], [10.763259, 3.363472, 14.656851], [3.980769, 4.333557, 14.825236], [6.630291, 3.370153, 14.976981], [8.780518, 1.438294, 14.898503], [4.719617, 2.182372, 13.183454], [4.185476, 6.473002, 12.695577], [9.281759, -1.033733, 12.295806], [8.730762, 3.13426, 12.614011], [11.047439, 1.351919, 12.54024], [9.643352, -3.154361, 10.456884], [9.001029, 1.077927, 10.515483], [2.740682, 2.254507, 10.572352], [10.841974, 3.334034, 10.526994], [4.449238, 4.538819, 10.665057], [8.750514, 3.045971, 8.57143], [2.390157, 4.213314, 8.506479], [4.715575, 2.519485, 8.559552], [4.107541, 6.458087, 8.459444], [9.273505, -1.014254, 8.538668], [10.757816, 3.398278, 6.480224], [4.39881, 4.432144, 6.217832], [6.759128, 2.692137, 6.571989], [9.076049, 1.00969, 6.546991], [2.603403, 2.116621, 6.596056], [4.883873, -0.875037, 17.268211], [10.603207, 5.099558, 16.907841], [7.738403, -0.748328, 17.214434], [1.862318, -0.814033, 17.283215], [7.666233, 5.017557, 17.199171], [6.209189, 0.686496, 19.292593], [9.124392, -2.226285, 19.24186], [6.256446, 6.541283, 19.311239], [9.172501, 3.596156, 19.140366], [9.191722, 6.457275, 19.221932], [5.93716, 2.761942, 0.041127], [7.712406, 5.089505, 21.303696], [4.770948, -0.736946, 21.31522], [8.837334, 5.673829, 0.027295], [5.92678, -0.14754, 0.026945], [7.409266, 4.232617, 2.110641], [4.410953, -1.55829, 2.099843], [4.435743, 1.298997, 2.10258], [7.386374, -1.551115, 2.009344], [4.487442, 7.222065, 2.107147], [8.843455, 5.814251, 4.033697], [5.953565, -0.085705, 4.080269], [11.669132, 5.714774, 4.091982], [5.945871, 5.680071, 4.114909], [2.954551, -0.00375, 4.426958], [8.717194, 5.280343, 14.673799], [3.529681, 0.397267, 15.291336], [7.701585, -1.389857, 14.566078], [9.670409, -3.298959, 14.719387], [6.035127, 6.346888, 15.124788], [10.575845, 5.354165, 12.528826], [7.094132, 0.761691, 12.688088], [6.559893, 4.963008, 12.68771], [2.759545, 0.203158, 12.569033], [5.076106, -1.139846, 13.332452], [6.63392, 2.793863, 10.717038], [6.239329, 6.87245, 10.661197], [8.472399, 5.092765, 10.574503], [4.983555, 0.456919, 10.770301], [7.154563, -1.339146, 10.571775], [3.004806, 0.132204, 8.653089], [5.286948, -1.623199, 8.493524], [10.496678, 5.407319, 8.490362], [6.951454, 0.685583, 8.568441], [6.399971, 4.81379, 8.577735], [4.939948, 0.46965, 6.522386], [7.300525, -1.424613, 6.211966], [3.882591, 8.571435, 6.599818], [6.173069, 6.862905, 6.534685], [8.373108, 5.00741, 6.535975], [6.167841, 0.688904, 15.32871]]}, "relaxed_by_dft_angstrom": {"symbols": ["Au", "Au", "Au", "Au", "Au", "Au", "Au", "Au", "Au", "Au", "Au", "Au", "Au", "Au", "Au", "Au", "Au", "Au", "Au", "Au", "Au", "Au", "Au", "Au", "Au", "Au", "Au", "Au", "Au", "Au", "Au", "Au", "Au", "Au", "Au", "Au", "Au", "Au", "Au", "Au", "Au", "Au", "Au", "Au", "Au", "Au", "Au", "Au", "Au", "Au", "Au", "Au", "Au", "Au", "Au", "Au", "Au", "Au", "Au", "Au", "Au", "Au", "Au", "Au", "Au", "Au", "Au", "Au", "Au", "Au", "Au", "Au", "Au", "Au", "Au", "Au", "Au", "Au", "Au", "Au", "Au", "Au", "Au", "Au", "Au", "Au", "Au", "Au", "Au", "Au", "Au", "Au", "Au", "Au", "Au", "Au", "Au", "Au", "Au", "Au", "Rh"], "cell": [[8.748961, -2.91632, 0.0], [2.91632, 8.748961, 0.0], [1.749792, -0.583264, 21.268301]], "positions": [[10.612377, 2.058104, 17.08502], [4.726335, 2.242623, 17.137705], [4.764098, 5.109702, 17.30951], [7.620022, 2.138386, 17.295151], [10.601723, -0.817964, 17.266634], [11.991228, 3.655694, 19.20359], [6.218519, 3.615643, 19.309254], [9.150502, 0.719402, 19.257073], [3.335966, 0.720932, 19.283672], [3.302349, 3.642256, 19.254725], [0.088397, -0.147125, 0.03184], [10.593051, -0.719778, 21.296757], [10.579877, 2.207446, 21.282582], [2.993256, 2.777998, 0.05917], [2.989037, 5.7153, 0.032953], [1.571746, 1.318696, 2.121972], [10.236799, 1.361196, 2.093973], [10.277358, 4.209098, 2.0986], [4.468567, 4.276274, 2.005777], [7.401842, 1.377468, 2.111485], [2.992693, 2.903695, 4.054333], [3.054682, 5.736117, 4.073165], [5.818725, 2.790469, 4.068429], [8.853646, -0.155178, 4.119687], [8.785592, 2.874866, 4.4133], [1.921402, 2.450632, 14.587624], [10.777892, 3.378993, 14.664856], [3.968784, 4.321467, 14.821305], [6.602524, 3.386027, 15.00211], [8.785307, 1.454251, 14.889399], [4.743222, 2.219858, 13.119239], [4.180216, 6.468129, 12.693427], [9.288257, -1.041, 12.315502], [8.736827, 3.120591, 12.607949], [11.05304, 1.354838, 12.540682], [9.641775, -3.157641, 10.462318], [9.010791, 1.065029, 10.518112], [2.737778, 2.248046, 10.579085], [10.834143, 3.337381, 10.527025], [4.446845, 4.519117, 10.667577], [8.748622, 3.050483, 8.585976], [2.395509, 4.205823, 8.508785], [4.717827, 2.514044, 8.547703], [4.105466, 6.449981, 8.470018], [9.278593, -1.015229, 8.542845], [10.756506, 3.392536, 6.494632], [4.404223, 4.424711, 6.222934], [6.772033, 2.699341, 6.57035], [9.076544, 1.009984, 6.554369], [2.592551, 2.113497, 6.584154], [4.873483, -0.863058, 17.265942], [10.606209, 5.109462, 16.929708], [7.716203, -0.726843, 17.208798], [1.888368, -0.793767, 17.271774], [7.650091, 5.036626, 17.201345], [6.202509, 0.694755, 19.30146], [9.116528, -2.228087, 19.230077], [6.249383, 6.546433, 19.30725], [9.167892, 3.619085, 19.150413], [9.188895, 6.475747, 19.226952], [5.942025, 2.762447, 0.039364], [7.710754, 5.093447, 21.301766], [4.765164, -0.7398, 21.312656], [8.841995, 5.672348, 0.036293], [5.928347, -0.15211, 0.03118], [7.409757, 4.232381, 2.116804], [4.415359, -1.563492, 2.103614], [4.437537, 1.29001, 2.092276], [7.393948, -1.565162, 2.011849], [4.487497, 7.212767, 2.114899], [8.846768, 5.80874, 4.041865], [5.963125, -0.094234, 4.073153], [11.671456, 5.704331, 4.094785], [5.946582, 5.675108, 4.117676], [2.959155, -0.016604, 4.421195], [8.719409, 5.25261, 14.67379], [3.551957, 0.420929, 15.261587], [7.676612, -1.41123, 14.574005], [9.667051, -3.281019, 14.726744], [6.038096, 6.355162, 15.111715], [10.572364, 5.352795, 12.528781], [7.104066, 0.741322, 12.681217], [6.547681, 4.945193, 12.690251], [2.763535, 0.189495, 12.567959], [5.077696, -1.168033, 13.28768], [6.641272, 2.784564, 10.709292], [6.227692, 6.863898, 10.653369], [8.468516, 5.108673, 10.585512], [4.981821, 0.451182, 10.75031], [7.167882, -1.33753, 10.571758], [2.994244, 0.139512, 8.644562], [5.281002, -1.609022, 8.498436], [10.494633, 5.419996, 8.487977], [6.957013, 0.682973, 8.556831], [6.398384, 4.81045, 8.578374], [4.938332, 0.47965, 6.508511], [7.304973, -1.422714, 6.213671], [3.885119, 8.556472, 6.600323], [6.176644, 6.862909, 6.538901], [8.376256, 5.018589, 6.548777], [6.172278, 0.699165, 15.307217]]}}], "run_times": ["r²SCAN equation of state in the DFT code (1 atoms): 14 s on 16 vCPUs (Intel Xeon).", "vibrations with the learned potential PET-OMat (108 atoms): 68 s on 16 vCPUs (Intel Xeon).", "search for sites, and vibrations, with the learned potential PET-OMat, 4 runs (96 to 108 atoms): 128 to 262 s each on 16 vCPUs (AMD EPYC).", "r²SCAN relaxation, 7 runs (96 to 108 atoms): 155 to 415 s each on 16 vCPUs (AMD EPYC, Intel Xeon).", "search for the boundary's structure with the learned potential PET-OMat, 3 runs (96 to 100 atoms): 54 to 71 s each on 16 vCPUs (AMD EPYC, Intel Xeon).", "r²SCAN relaxation, 8 runs (96 to 101 atoms): 141 to 589 s each on 60 vCPUs (AMD EPYC, Intel Xeon)."]}